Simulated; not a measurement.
{"material": "P in hcp Co at 800 K", "family": "solutes at the grain boundaries of liners, plugs and other chip metals", "design": {"metal": "hcp Co", "solute": "P", "kelvin": 800}, "subject": "A solute's segregation to high-angle grain boundaries of a metal", "method": "The DFT code: r²SCAN with PAW at 420 eV and Gaussian smearing of 0.2 eV, extrapolated to none, with spin where the host is Co, and a starting spin on solutes that may keep one. One solute lies in a crystal of 96 to 128 atoms, or at one of three high-angle boundaries in a periodic bicrystal of 80 to 112. The learned potential PET-OMat (or PET-MAD, for Ti, and for O and F in Co, Mo and W) picks up to four sites at each, and DFT relaxes them. The boundaries' widths, the harmonic vibrations and the thermal expansion come from such a potential. White and Coghlan's isotherm combines the sites. Each energy is corrected, from DFT's stress, for the strain that the cell would release if the grain could swell or the boundary widen. The boundary's stiffness is the potential's.", "check_against_measurements": {"summary": "No usable free energy of one solute was found measured in any of these metals, so the checks are on others. On fourteen pairs in Cu, Ni, Al, Pt and Nb, the change between two solutes was 0.28 eV off, against 0.46 for predicting no change, and on ten in Fe it was 0.55 against 0.35, mostly since P and S were 1.1 and 0.7 eV too strong, with nearly every large change in the right direction. The measured values were about 0.6 of ours, so the error grows with the strength. Four pairs in hcp metals were checked, which is too few for a verdict. Ca and Y in Mg (−0.37 and −0.25 eV) were near the −0.32 and −0.27 that we derived from single boundaries' profiles (Mouhib 2024, whose own value from the peak is about −0.16, and Robson 2016). Co and Cr in Zr were too strong by 1.2 and 0.5 eV, against tracer diffusion's −0.07 and 0 (Corvalán Moya 2007), and the cause is unchecked. In an as-grown Ru film, which needn't be at equilibrium, one impurity that segregates in our calculation wasn't enriched at the boundaries (Wang and co-workers). Nothing checks the deepest site or the added volume, and the clean boundaries' energies, which the reports print, failed a check against hot metals, by threefold in W and Mo.", "properties": {"free energy of segregation to the boundaries": {"bar": "unchecked", "least_change_taken_as_resolved": "0.7 eV"}}, "failed": {"a clean boundary's energy": "an error in a change of 0.60 in the logarithm, against a bar of 0.30 and 0.50 for predicting no change"}}, "limits": "Three ordered boundaries stand for a polycrystal's. The sites fill independently, so solutes neither attract nor repel one another, beyond their own images 5 to 10 Å away. Whether the solute would dissolve or precipitate isn't tested. A site is set aside if the boundary rebuilds around it and stays so without the solute. In the small cell one grain can slide about 1 Å towards a solute. Such sites are kept, and their number is rough. A solute with no preference comes out near −0.05 eV, since the sites that are counted can make several monolayers. The boundaries in Ti, hcp Co and Au include twins or other boundaries of low energy, since some that are more general rebuild in the potential. r²SCAN in the DFT code gives hcp Co a fault of −75 mJ/m², against a measured 27 (Korner 1983), and magnetises Pd, which is held nonmagnetic here. The causes are unchecked. A solute with spin starts from one state in each cell, and no lower one is sought. In test cells of non-magnetic metals, of which only Cu's had a grain boundary, other starts lowered none by more than 0.13 eV, except Co in Au (0.7 eV). At the twist boundaries of Ti and hcp Co, the k-mesh lacks some of the cell's symmetry along its long axis, which the DFT code may warn of. The effect wasn't measured.", "values": [{"property": "volume that one dissolved atom adds", "value": 0.21, "unit": "Å³"}, {"property": "free energy of segregation to the boundaries", "value": -0.199, "unit": "eV"}, {"property": "segregation energy at the deepest site that was calculated", "value": -0.374, "unit": "eV"}], "free_energy_of_segregation_eV_by_kelvin": {"400": -0.246, "500": -0.231, "600": -0.218, "700": -0.207, "800": -0.199, "900": -0.194}, "report": "Co is hcp here, with a = 2.471 Å, c = 4.017 Å and a bulk modulus of 233 GPa, and is ferromagnetic, with 1.88 µB an atom.\nIn the grain, P (in place of one Co, 12 neighbours at 2.47 Å and the next at 3.51) changes the volume by +0.21 Å³, or +2% of one Co atom's. The learned potential PET-OMat relaxed that cell, and r²SCAN relaxed it further.\nThe energy to move one P from the grain to each site, without vibrations, so that a negative one attracts it. The learned potential PET-OMat picked and first relaxed these sites, and r²SCAN in the DFT code relaxed them further wherever its forces asked for that. A site's number names a place in that clean boundary, and is the same for every solute in this metal. Its count can take in other sites that are nearly alike.\n  (11-22) twin, clean 0.46 J/m² at 0 K:\n    -0.27 eV, counted as 19.8 sites/nm² (in place of one Co, 0.2 Å from site 1, with like sites only 2.31 Å apart, 11 neighbours at 2.31–2.66 Å and the next at 3.30)\n    +0.01 eV, counted as 49.5 sites/nm² (in place of one Co, 0.1 Å from site 4, with like sites only 2.47 Å apart, 12 neighbours at 2.42–2.56 Å and the next at 3.45)\n    +0.19 eV, counted as 9.9 sites/nm² (interstitial, 9 neighbours at 2.13–2.66 Å and the next at 3.32)\n  (10-13) twin, clean 0.31 J/m² at 0 K:\n    -0.23 eV, counted as 10.7 sites/nm² (in place of one Co, 0.1 Å from site 1, with like sites only 2.33 Å apart, 11 neighbours at 2.31–2.56 Å and the next at 3.43)\n    -0.08 eV, counted as 5.3 sites/nm² (in place of one Co, 0.1 Å from site 5, with like sites only 2.47 Å apart, 12 neighbours at 2.32–2.73 Å and the next at 3.41)\n    +0.05 eV, counted as 10.7 sites/nm² (in place of one Co, 0.1 Å from site 2, with like sites only 2.47 Å apart, 12 neighbours at 2.35–2.67 Å and the next at 3.43)\n    +0.38 eV, counted as 5.3 sites/nm² (interstitial, with like sites only 2.47 Å apart, 9 neighbours at 2.10–2.56 Å and the next at 3.44)\n  Σ7(0001) twist, clean 0.39 J/m² at 0 K:\n    -0.37 eV, counted as 16.2 sites/nm² (in place of one Co, 0.5 Å from site 1, with like sites only 2.26 Å apart, 10 neighbours at 2.18–2.52 Å and the next at 3.24)\n    +0.04 eV, counted as 16.2 sites/nm² (in place of one Co, with the grains slid, 12 neighbours at 2.39–2.57 Å and the next at 3.44)\n    +0.05 eV, counted as 21.6 sites/nm² (in place of one Co, 0.0 Å from site 6, with like sites only 2.42 Å apart, 12 neighbours at 2.46–2.48 Å and the next at 3.50)\nTo the three boundaries together, at 800 K and a quarter of a monolayer, the free energy of segregation is -0.20 eV. It would be -0.29 without the vibrations and thermal expansion, which are the learned potential's, on the structures that it relaxed.", "cells": [{"cell": "clean grain", "dft_version": "0.2.0", "k_mesh": [7, 7, 5], "energy_eV": -492626.2541884353, "stress_GPa": [[-0.0817, 0.0, -0.0], [0.0, -0.0817, -0.0], [-0.0, -0.0, -0.3744]], "total_site_moment_bohr_magnetons": 180.86, "start_made_by": "the ideal lattice", "start_angstrom": {"symbols": ["Co", "Co", "Co", "Co", "Co", "Co", "Co", "Co", "Co", "Co", "Co", "Co", "Co", "Co", "Co", "Co", "Co", "Co", "Co", "Co", "Co", "Co", "Co", "Co", "Co", "Co", "Co", "Co", "Co", "Co", "Co", "Co", "Co", "Co", "Co", "Co", "Co", "Co", "Co", "Co", "Co", "Co", "Co", "Co", "Co", "Co", "Co", "Co", "Co", "Co", "Co", "Co", "Co", "Co", "Co", "Co", "Co", "Co", "Co", "Co", "Co", "Co", "Co", "Co", "Co", "Co", "Co", "Co", "Co", "Co", "Co", "Co", "Co", "Co", "Co", "Co", "Co", "Co", "Co", "Co", "Co", "Co", "Co", "Co", "Co", "Co", "Co", "Co", "Co", "Co", "Co", "Co", "Co", "Co", "Co", "Co"], "cell": [[9.8848, 0.0, 0.0], [-4.9424, 8.560488, 0.0], [0.0, 0.0, 12.0507]], "positions": [[0.0, 0.0, 0.0], [0.0, 1.426748, 2.00845], [0.0, 0.0, 4.0169], [0.0, 1.426748, 6.02535], [0.0, 0.0, 8.0338], [0.0, 1.426748, 10.04225], [-1.2356, 2.140122, 0.0], [-1.2356, 3.56687, 2.00845], [-1.2356, 2.140122, 4.0169], [-1.2356, 3.56687, 6.02535], [-1.2356, 2.140122, 8.0338], [-1.2356, 3.56687, 10.04225], [-2.4712, 4.280244, 0.0], [-2.4712, 5.706992, 2.00845], [-2.4712, 4.280244, 4.0169], [-2.4712, 5.706992, 6.02535], [-2.4712, 4.280244, 8.0338], [-2.4712, 5.706992, 10.04225], [-3.7068, 6.420366, 0.0], [-3.7068, 7.847114, 2.00845], [-3.7068, 6.420366, 4.0169], [-3.7068, 7.847114, 6.02535], [-3.7068, 6.420366, 8.0338], [-3.7068, 7.847114, 10.04225], [2.4712, 0.0, 0.0], [2.4712, 1.426748, 2.00845], [2.4712, 0.0, 4.0169], [2.4712, 1.426748, 6.02535], [2.4712, 0.0, 8.0338], [2.4712, 1.426748, 10.04225], [1.2356, 2.140122, 0.0], [1.2356, 3.56687, 2.00845], [1.2356, 2.140122, 4.0169], [1.2356, 3.56687, 6.02535], [1.2356, 2.140122, 8.0338], [1.2356, 3.56687, 10.04225], [0.0, 4.280244, 0.0], [0.0, 5.706992, 2.00845], [0.0, 4.280244, 4.0169], [0.0, 5.706992, 6.02535], [0.0, 4.280244, 8.0338], [0.0, 5.706992, 10.04225], [-1.2356, 6.420366, 0.0], [-1.2356, 7.847114, 2.00845], [-1.2356, 6.420366, 4.0169], [-1.2356, 7.847114, 6.02535], [-1.2356, 6.420366, 8.0338], [-1.2356, 7.847114, 10.04225], [4.9424, 0.0, 0.0], [4.9424, 1.426748, 2.00845], [4.9424, 0.0, 4.0169], [4.9424, 1.426748, 6.02535], [4.9424, 0.0, 8.0338], [4.9424, 1.426748, 10.04225], [3.7068, 2.140122, 0.0], [3.7068, 3.56687, 2.00845], [3.7068, 2.140122, 4.0169], [3.7068, 3.56687, 6.02535], [3.7068, 2.140122, 8.0338], [3.7068, 3.56687, 10.04225], [2.4712, 4.280244, 0.0], [2.4712, 5.706992, 2.00845], [2.4712, 4.280244, 4.0169], [2.4712, 5.706992, 6.02535], [2.4712, 4.280244, 8.0338], [2.4712, 5.706992, 10.04225], [1.2356, 6.420366, 0.0], [1.2356, 7.847114, 2.00845], [1.2356, 6.420366, 4.0169], [1.2356, 7.847114, 6.02535], [1.2356, 6.420366, 8.0338], [1.2356, 7.847114, 10.04225], [7.4136, 0.0, 0.0], [7.4136, 1.426748, 2.00845], [7.4136, 0.0, 4.0169], [7.4136, 1.426748, 6.02535], [7.4136, 0.0, 8.0338], [7.4136, 1.426748, 10.04225], [6.178, 2.140122, 0.0], [6.178, 3.56687, 2.00845], [6.178, 2.140122, 4.0169], [6.178, 3.56687, 6.02535], [6.178, 2.140122, 8.0338], [6.178, 3.56687, 10.04225], [4.9424, 4.280244, 0.0], [4.9424, 5.706992, 2.00845], [4.9424, 4.280244, 4.0169], [4.9424, 5.706992, 6.02535], [4.9424, 4.280244, 8.0338], [4.9424, 5.706992, 10.04225], [3.7068, 6.420366, 0.0], [3.7068, 7.847114, 2.00845], [3.7068, 6.420366, 4.0169], [3.7068, 7.847114, 6.02535], [3.7068, 6.420366, 8.0338], [3.7068, 7.847114, 10.04225]]}, "relaxed_by_dft_angstrom": {"symbols": ["Co", "Co", "Co", "Co", "Co", "Co", "Co", "Co", "Co", "Co", "Co", "Co", "Co", "Co", "Co", "Co", "Co", "Co", "Co", "Co", "Co", "Co", "Co", "Co", "Co", "Co", "Co", "Co", "Co", "Co", "Co", "Co", "Co", "Co", "Co", "Co", "Co", "Co", "Co", "Co", "Co", "Co", "Co", "Co", "Co", "Co", "Co", "Co", "Co", "Co", "Co", "Co", "Co", "Co", "Co", "Co", "Co", "Co", "Co", "Co", "Co", "Co", "Co", "Co", "Co", "Co", "Co", "Co", "Co", "Co", "Co", "Co", "Co", "Co", "Co", "Co", "Co", "Co", "Co", "Co", "Co", "Co", "Co", "Co", "Co", "Co", "Co", "Co", "Co", "Co", "Co", "Co", "Co", "Co", "Co", "Co"], "cell": [[9.8848, 0.0, 0.0], [-4.9424, 8.560488, 0.0], [0.0, 0.0, 12.0507]], "positions": [[-0.0, 0.0, -0.0], [-0.0, 1.426748, 2.00845], [-0.0, 0.0, 4.0169], [-0.0, 1.426748, 6.02535], [-0.0, 0.0, 8.0338], [-0.0, 1.426748, 10.04225], [-1.2356, 2.140122, -0.0], [-1.2356, 3.56687, 2.00845], [-1.2356, 2.140122, 4.0169], [-1.2356, 3.56687, 6.02535], [-1.2356, 2.140122, 8.0338], [-1.2356, 3.56687, 10.04225], [-2.4712, 4.280244, -0.0], [-2.4712, 5.706992, 2.00845], [-2.4712, 4.280244, 4.0169], [-2.4712, 5.706992, 6.02535], [-2.4712, 4.280244, 8.0338], [-2.4712, 5.706992, 10.04225], [-3.7068, 6.420366, -0.0], [-3.7068, 7.847114, 2.00845], [-3.7068, 6.420366, 4.0169], [-3.7068, 7.847114, 6.02535], [-3.7068, 6.420366, 8.0338], [-3.7068, 7.847114, 10.04225], [2.4712, 0.0, -0.0], [2.4712, 1.426748, 2.00845], [2.4712, 0.0, 4.0169], [2.4712, 1.426748, 6.02535], [2.4712, 0.0, 8.0338], [2.4712, 1.426748, 10.04225], [1.2356, 2.140122, -0.0], [1.2356, 3.56687, 2.00845], [1.2356, 2.140122, 4.0169], [1.2356, 3.56687, 6.02535], [1.2356, 2.140122, 8.0338], [1.2356, 3.56687, 10.04225], [-0.0, 4.280244, -0.0], [-0.0, 5.706992, 2.00845], [-0.0, 4.280244, 4.0169], [-0.0, 5.706992, 6.02535], [-0.0, 4.280244, 8.0338], [-0.0, 5.706992, 10.04225], [-1.2356, 6.420366, -0.0], [-1.2356, 7.847114, 2.00845], [-1.2356, 6.420366, 4.0169], [-1.2356, 7.847114, 6.02535], [-1.2356, 6.420366, 8.0338], [-1.2356, 7.847114, 10.04225], [4.9424, 0.0, -0.0], [4.9424, 1.426748, 2.00845], [4.9424, 0.0, 4.0169], [4.9424, 1.426748, 6.02535], [4.9424, 0.0, 8.0338], [4.9424, 1.426748, 10.04225], [3.7068, 2.140122, -0.0], [3.7068, 3.56687, 2.00845], [3.7068, 2.140122, 4.0169], [3.7068, 3.56687, 6.02535], [3.7068, 2.140122, 8.0338], [3.7068, 3.56687, 10.04225], [2.4712, 4.280244, -0.0], [2.4712, 5.706992, 2.00845], [2.4712, 4.280244, 4.0169], [2.4712, 5.706992, 6.02535], [2.4712, 4.280244, 8.0338], [2.4712, 5.706992, 10.04225], [1.2356, 6.420366, -0.0], [1.2356, 7.847114, 2.00845], [1.2356, 6.420366, 4.0169], [1.2356, 7.847114, 6.02535], [1.2356, 6.420366, 8.0338], [1.2356, 7.847114, 10.04225], [7.4136, 0.0, -0.0], [7.4136, 1.426748, 2.00845], [7.4136, 0.0, 4.0169], [7.4136, 1.426748, 6.02535], [7.4136, 0.0, 8.0338], [7.4136, 1.426748, 10.04225], [6.178, 2.140122, -0.0], [6.178, 3.56687, 2.00845], [6.178, 2.140122, 4.0169], [6.178, 3.56687, 6.02535], [6.178, 2.140122, 8.0338], [6.178, 3.56687, 10.04225], [4.9424, 4.280244, -0.0], [4.9424, 5.706992, 2.00845], [4.9424, 4.280244, 4.0169], [4.9424, 5.706992, 6.02535], [4.9424, 4.280244, 8.0338], [4.9424, 5.706992, 10.04225], [3.7068, 6.420366, -0.0], [3.7068, 7.847114, 2.00845], [3.7068, 6.420366, 4.0169], [3.7068, 7.847114, 6.02535], [3.7068, 6.420366, 8.0338], [3.7068, 7.847114, 10.04225]]}}, {"cell": "grain with one P", "site": "in place of one Co, 12 neighbours at 2.47 Å and the next at 3.51", "energy_from_the_grain_eV": 0.0, "dft_version": "0.2.0", "k_mesh": [7, 7, 5], "energy_eV": -488254.3921668384, "stress_GPa": [[-0.2045, -0.0, -0.0], [-0.0, -0.2045, -0.0], [-0.0, -0.0, -0.2727]], "total_site_moment_bohr_magnetons": 178.69, "start_made_by": "relaxation in the learned potential PET-OMat", "start_angstrom": {"symbols": ["P", "Co", "Co", "Co", "Co", "Co", "Co", "Co", "Co", "Co", "Co", "Co", "Co", "Co", "Co", "Co", "Co", "Co", "Co", "Co", "Co", "Co", "Co", "Co", "Co", "Co", "Co", "Co", "Co", "Co", "Co", "Co", "Co", "Co", "Co", "Co", "Co", "Co", "Co", "Co", "Co", "Co", "Co", "Co", "Co", "Co", "Co", "Co", "Co", "Co", "Co", "Co", "Co", "Co", "Co", "Co", "Co", "Co", "Co", "Co", "Co", "Co", "Co", "Co", "Co", "Co", "Co", "Co", "Co", "Co", "Co", "Co", "Co", "Co", "Co", "Co", "Co", "Co", "Co", "Co", "Co", "Co", "Co", "Co", "Co", "Co", "Co", "Co", "Co", "Co", "Co", "Co", "Co", "Co", "Co", "Co"], "cell": [[9.8848, 0.0, 0.0], [-4.9424, 8.560488, 0.0], [0.0, 0.0, 12.0507]], "positions": [[0.000944, 0.003896, 0.004883], [0.000944, 1.427305, 2.017276], [0.000944, 0.003896, 4.024456], [0.000944, 1.430771, 6.030233], [0.000944, 0.003896, 8.03601], [0.000944, 1.427305, 10.04319], [-1.240199, 2.14076, 0.004883], [-1.23462, 3.57154, 2.01202], [-1.231558, 2.143752, 4.016092], [-1.234607, 3.569569, 6.030233], [-1.231558, 2.143752, 8.044374], [-1.23462, 3.57154, 10.048446], [-2.468833, 4.284962, 0.004883], [-2.469569, 5.710532, 2.01202], [-2.469326, 4.284677, 4.02213], [-2.471268, 5.71153, 6.030233], [-2.469326, 4.284677, 8.038336], [-2.469569, 5.710532, 10.048446], [-3.711449, 6.421091, 0.004883], [-3.708748, 7.85268, 2.017276], [-3.704538, 6.427078, 4.016092], [-3.705746, 7.850947, 6.030233], [-3.704538, 6.427078, 8.044374], [-3.708748, 7.85268, 10.04319], [2.472094, 0.010326, 0.004883], [2.482544, 1.436649, 2.020144], [2.470365, 0.001347, 4.016092], [2.469823, 1.429304, 6.030233], [2.470365, 0.001347, 8.044374], [2.482544, 1.436649, 10.040322], [1.242087, 2.14076, 0.004883], [1.236509, 3.57154, 2.01202], [1.233446, 2.143752, 4.016092], [1.236495, 3.569569, 6.030233], [1.233446, 2.143752, 8.044374], [1.236509, 3.57154, 10.048446], [0.000944, 4.283741, 0.004883], [0.000944, 5.710888, 2.012578], [0.000944, 4.284534, 4.020337], [0.000944, 5.710888, 6.030233], [0.000944, 4.284534, 8.040129], [0.000944, 5.710888, 10.047888], [-1.235002, 6.424462, 0.004883], [-1.234004, 7.850593, 2.01202], [-1.234315, 6.424065, 4.020337], [-1.235718, 7.851566, 6.030233], [-1.234315, 6.424065, 8.040129], [-1.234004, 7.850593, 10.048446], [4.943344, 0.002253, 0.004883], [4.943344, 1.430373, 2.01527], [4.943344, 0.002823, 4.02213], [4.943344, 1.430183, 6.030233], [4.943344, 0.002823, 8.038336], [4.943344, 1.430373, 10.045196], [3.709991, 2.145315, 0.004883], [3.707509, 3.570902, 2.01527], [3.707047, 2.143616, 4.025221], [3.707344, 3.570997, 6.030233], [3.707047, 2.143616, 8.035245], [3.707509, 3.570902, 10.045196], [2.470721, 4.284962, 0.004883], [2.471457, 5.710532, 2.01202], [2.471215, 4.284677, 4.02213], [2.473156, 5.71153, 6.030233], [2.471215, 4.284677, 8.038336], [2.471457, 5.710532, 10.048446], [1.23689, 6.424462, 0.004883], [1.235892, 7.850593, 2.01202], [1.236203, 6.424065, 4.020337], [1.237606, 7.851566, 6.030233], [1.236203, 6.424065, 8.040129], [1.235892, 7.850593, 10.048446], [7.414594, 0.010326, 0.004883], [7.404144, 1.436649, 2.020144], [7.416323, 0.001347, 4.016092], [7.416865, 1.429304, 6.030233], [7.416323, 0.001347, 8.044374], [7.404144, 1.436649, 10.040322], [6.176697, 2.145315, 0.004883], [6.179179, 3.570902, 2.01527], [6.179642, 2.143616, 4.025221], [6.179344, 3.570997, 6.030233], [6.179642, 2.143616, 8.035245], [6.179179, 3.570902, 10.045196], [4.943344, 4.281546, 0.004883], [4.943344, 5.698879, 2.020144], [4.943344, 4.284946, 4.025221], [4.943344, 5.713569, 6.030233], [4.943344, 4.284946, 8.035245], [4.943344, 5.698879, 10.040322], [3.713337, 6.421091, 0.004883], [3.710636, 7.85268, 2.017276], [3.706426, 6.427078, 4.016092], [3.707634, 7.850947, 6.030233], [3.706426, 6.427078, 8.044374], [3.710636, 7.85268, 10.04319]]}, "relaxed_by_dft_angstrom": {"symbols": ["P", "Co", "Co", "Co", "Co", "Co", "Co", "Co", "Co", "Co", "Co", "Co", "Co", "Co", "Co", "Co", "Co", "Co", "Co", "Co", "Co", "Co", "Co", "Co", "Co", "Co", "Co", "Co", "Co", "Co", "Co", "Co", "Co", "Co", "Co", "Co", "Co", "Co", "Co", "Co", "Co", "Co", "Co", "Co", "Co", "Co", "Co", "Co", "Co", "Co", "Co", "Co", "Co", "Co", "Co", "Co", "Co", "Co", "Co", "Co", "Co", "Co", "Co", "Co", "Co", "Co", "Co", "Co", "Co", "Co", "Co", "Co", "Co", "Co", "Co", "Co", "Co", "Co", "Co", "Co", "Co", "Co", "Co", "Co", "Co", "Co", "Co", "Co", "Co", "Co", "Co", "Co", "Co", "Co", "Co", "Co"], "cell": [[9.8848, 0.0, 0.0], [-4.9424, 8.560488, 0.0], [0.0, 0.0, 12.0507]], "positions": [[0.000944, 0.003896, 0.004883], [0.000944, 1.425158, 2.027653], [0.000944, 0.003896, 4.054829], [0.000944, 1.43503, 6.030233], [0.000944, 0.003896, 8.005637], [0.000944, 1.425158, 10.032813], [-1.236941, 2.139623, 0.004883], [-1.234493, 3.573214, 2.008361], [-1.230838, 2.144857, 4.007952], [-1.235301, 3.568888, 6.030233], [-1.230838, 2.144857, 8.052514], [-1.234493, 3.573214, 10.052105], [-2.472388, 4.28291, 0.004883], [-2.468055, 5.709806, 2.008361], [-2.468335, 4.285249, 4.019682], [-2.472205, 5.711268, 6.030233], [-2.468335, 4.285249, 8.040784], [-2.468055, 5.709806, 10.052105], [-3.710805, 6.424481, 0.004883], [-3.710607, 7.853753, 2.027653], [-3.703221, 6.427149, 4.007952], [-3.702058, 7.848817, 6.030233], [-3.703221, 6.427149, 8.052514], [-3.710607, 7.853753, 10.032813], [2.46948, 0.008073, 0.004883], [2.487487, 1.439503, 2.02672], [2.470961, 0.000171, 4.007952], [2.469555, 1.42915, 6.030233], [2.470961, 0.000171, 8.052514], [2.487487, 1.439503, 10.033746], [1.23883, 2.139623, 0.004883], [1.236381, 3.573214, 2.008361], [1.232726, 2.144857, 4.007952], [1.23719, 3.568888, 6.030233], [1.232726, 2.144857, 8.052514], [1.236381, 3.573214, 10.052105], [0.000944, 4.291221, 0.004883], [0.000944, 5.710888, 2.016957], [0.000944, 4.286421, 4.023055], [0.000944, 5.710888, 6.030233], [0.000944, 4.286421, 8.037411], [0.000944, 5.710888, 10.043509], [-1.228524, 6.420722, 0.004883], [-1.232618, 7.849645, 2.008361], [-1.232681, 6.423122, 4.023055], [-1.23596, 7.852508, 6.030233], [-1.232681, 6.423122, 8.037411], [-1.232618, 7.849645, 10.052105], [4.943344, 0.006358, 0.004883], [4.943344, 1.430761, 2.014917], [4.943344, 0.001678, 4.019682], [4.943344, 1.428012, 6.030233], [4.943344, 0.001678, 8.040784], [4.943344, 1.430761, 10.045549], [3.710236, 2.145457, 0.004883], [3.707845, 3.570708, 2.014917], [3.707553, 2.143908, 4.028468], [3.705464, 3.572082, 6.030233], [3.707553, 2.143908, 8.031998], [3.707845, 3.570708, 10.045549], [2.474276, 4.28291, 0.004883], [2.469943, 5.709806, 2.008361], [2.470223, 4.285249, 4.019682], [2.474093, 5.711268, 6.030233], [2.470223, 4.285249, 8.040784], [2.469943, 5.709806, 10.052105], [1.230412, 6.420722, 0.004883], [1.234506, 7.849645, 2.008361], [1.234569, 6.423122, 4.023055], [1.237848, 7.852508, 6.030233], [1.234569, 6.423122, 8.037411], [1.234506, 7.849645, 10.052105], [7.417208, 0.008073, 0.004883], [7.399201, 1.439503, 2.02672], [7.415727, 0.000171, 4.007952], [7.417133, 1.42915, 6.030233], [7.415727, 0.000171, 8.052514], [7.399201, 1.439503, 10.033746], [6.176452, 2.145457, 0.004883], [6.178843, 3.570708, 2.014917], [6.179135, 2.143908, 4.028468], [6.181224, 3.572082, 6.030233], [6.179135, 2.143908, 8.031998], [6.178843, 3.570708, 10.045549], [4.943344, 4.281263, 0.004883], [4.943344, 5.693172, 2.02672], [4.943344, 4.284361, 4.028468], [4.943344, 5.713878, 6.030233], [4.943344, 4.284361, 8.031998], [4.943344, 5.693172, 10.033746], [3.712693, 6.424481, 0.004883], [3.712495, 7.853753, 2.027653], [3.705109, 6.427149, 4.007952], [3.703946, 7.848817, 6.030233], [3.705109, 6.427149, 8.052514], [3.712495, 7.853753, 10.032813]]}}, {"cell": "clean (11-22) twin boundary", "dft_version": "0.2.0", "k_mesh": [5, 5, 2], "energy_eV": -410519.5424346271, "stress_GPa": [[1.3604, -0.0, -0.0], [-0.0, 0.4799, -0.1752], [-0.0, -0.1752, 0.0908]], "total_site_moment_bohr_magnetons": 152.52, "start_made_by": "relaxation in the learned potential PET-OMat", "start_angstrom": {"symbols": ["Co", "Co", "Co", "Co", "Co", "Co", "Co", "Co", "Co", "Co", "Co", "Co", "Co", "Co", "Co", "Co", "Co", "Co", "Co", "Co", "Co", "Co", "Co", "Co", "Co", "Co", "Co", "Co", "Co", "Co", "Co", "Co", "Co", "Co", "Co", "Co", "Co", "Co", "Co", "Co", "Co", "Co", "Co", "Co", "Co", "Co", "Co", "Co", "Co", "Co", "Co", "Co", "Co", "Co", "Co", "Co", "Co", "Co", "Co", "Co", "Co", "Co", "Co", "Co", "Co", "Co", "Co", "Co", "Co", "Co", "Co", "Co", "Co", "Co", "Co", "Co", "Co", "Co", "Co", "Co"], "cell": [[4.280244, 4.716176, -0.0], [-4.280244, 4.716176, -0.0], [0.0, 0.786029, 21.322806]], "positions": [[0.723944, 2.575243, 16.57412], [1.429356, 4.933331, 16.57412], [-1.423323, 6.639956, 17.659697], [-0.703622, 8.998044, 17.659697], [-3.556902, 5.983425, 18.693677], [1.429957, 3.625337, 18.693677], [2.86173, 5.321001, 19.757704], [-0.70843, 7.679089, 19.757704], [0.722395, 4.665199, 20.803039], [-2.849339, 7.023287, 20.803039], [2.862517, 3.218918, 0.538792], [-0.709217, 5.577006, 0.538792], [0.721608, 2.563116, 1.584127], [-2.848552, 4.921204, 1.584127], [-1.41678, 6.616868, 2.648154], [3.570079, 4.25878, 2.648154], [0.716799, 1.244161, 3.682134], [1.4365, 3.602249, 3.682134], [-1.416178, 5.308874, 4.767712], [-0.710766, 7.666962, 4.767712], [3.580911, 5.60091, 15.579038], [-1.427612, 7.958998, 15.579038], [0.703545, 3.863299, 14.423604], [-2.830489, 6.221387, 14.423604], [-1.425213, 7.945922, 13.262714], [-0.701731, 5.587834, 13.262714], [0.724181, 2.568097, 12.275909], [1.429119, 4.926185, 12.275909], [-1.421159, 6.626844, 11.177672], [-0.705785, 8.984932, 11.177672], [0.718963, 1.257273, 10.164159], [1.434337, 3.615361, 10.164159], [-1.415941, 5.31602, 9.065922], [-0.711003, 7.674108, 9.065922], [0.714909, 4.65437, 8.079118], [1.438391, 2.296283, 8.079118], [2.843667, 4.020818, 6.918227], [-0.690367, 6.378906, 6.918227], [1.440789, 2.283207, 5.762793], [-3.567734, 4.641295, 5.762793], [0.723944, 7.291419, 16.57412], [-2.850888, 4.933331, 16.57412], [2.856921, 6.639956, 17.659697], [-0.703622, 4.281868, 17.659697], [0.723342, 5.983425, 18.693677], [1.429957, 8.341513, 18.693677], [-1.418514, 5.321001, 19.757704], [-0.70843, 2.962913, 19.757704], [0.722395, 9.381375, 20.803039], [1.430905, 7.023287, 20.803039], [-1.417727, 3.218918, 0.538792], [-0.709217, 0.86083, 0.538792], [0.721608, 7.279292, 1.584127], [1.431692, 4.921204, 1.584127], [-1.41678, 1.900692, 2.648154], [-0.710165, 4.25878, 2.648154], [0.716799, 5.960337, 3.682134], [-2.843743, 3.602249, 3.682134], [2.864065, 5.308874, 4.767712], [-0.710766, 2.950786, 4.767712], [-0.699333, 5.60091, 15.579038], [-1.427612, 3.242822, 15.579038], [0.703545, 8.579475, 14.423604], [1.449755, 6.221387, 14.423604], [-1.425213, 3.229747, 13.262714], [3.578513, 5.587834, 13.262714], [0.724181, 7.284273, 12.275909], [-2.851125, 4.926185, 12.275909], [2.859085, 6.626844, 11.177672], [-0.705785, 4.268756, 11.177672], [0.718963, 5.973449, 10.164159], [-2.845907, 3.615361, 10.164159], [2.864303, 5.31602, 9.065922], [-0.711003, 2.957932, 9.065922], [-3.565335, 4.65437, 8.079118], [1.438391, 7.012458, 8.079118], [-1.436577, 4.020818, 6.918227], [-0.690367, 1.66273, 6.918227], [1.440789, 6.999383, 5.762793], [0.71251, 4.641295, 5.762793]]}, "relaxed_by_dft_angstrom": {"symbols": ["Co", "Co", "Co", "Co", "Co", "Co", "Co", "Co", "Co", "Co", "Co", "Co", "Co", "Co", "Co", "Co", "Co", "Co", "Co", "Co", "Co", "Co", "Co", "Co", "Co", "Co", "Co", "Co", "Co", "Co", "Co", "Co", "Co", "Co", "Co", "Co", "Co", "Co", "Co", "Co", "Co", "Co", "Co", "Co", "Co", "Co", "Co", "Co", "Co", "Co", "Co", "Co", "Co", "Co", "Co", "Co", "Co", "Co", "Co", "Co", "Co", "Co", "Co", "Co", "Co", "Co", "Co", "Co", "Co", "Co", "Co", "Co", "Co", "Co", "Co", "Co", "Co", "Co", "Co", "Co"], "cell": [[4.280244, 4.716176, 0.0], [-4.280244, 4.716176, 0.0], [0.0, 0.786029, 21.322806]], "positions": [[0.732962, 2.529974, 16.562484], [1.420337, 4.888062, 16.562484], [-1.426936, 6.599823, 17.658093], [-0.700009, 8.957911, 17.658093], [-3.56011, 5.962594, 18.68955], [1.433165, 3.604506, 18.68955], [2.861705, 5.31477, 19.758347], [-0.708406, 7.672858, 19.758347], [0.724321, 4.660887, 20.80102], [-2.851266, 7.018975, 20.80102], [2.864443, 3.22323, 0.540811], [-0.711144, 5.581318, 0.540811], [0.721583, 2.569347, 1.583484], [-2.848528, 4.927435, 1.583484], [-1.419988, 6.637699, 2.652281], [3.573287, 4.279611, 2.652281], [0.713186, 1.284294, 3.683738], [1.440113, 3.642382, 3.683738], [-1.40716, 5.354143, 4.779347], [-0.719785, 7.712231, 4.779347], [3.563577, 5.572901, 15.574572], [-1.410278, 7.930989, 15.574572], [0.697778, 3.814383, 14.421093], [-2.824722, 6.172471, 14.421093], [-1.410593, 7.943969, 13.262418], [-0.716351, 5.585881, 13.262418], [0.733114, 2.537089, 12.284213], [1.420186, 4.895177, 12.284213], [-1.429402, 6.611504, 11.176826], [-0.697543, 8.969592, 11.176826], [0.71072, 1.272613, 10.165005], [1.442579, 3.630701, 10.165005], [-1.407008, 5.347028, 9.057618], [-0.719936, 7.705116, 9.057618], [0.729529, 4.656324, 8.079413], [1.423771, 2.298236, 8.079413], [2.8379, 4.069734, 6.920738], [-0.6846, 6.427822, 6.920738], [1.423455, 2.311216, 5.76726], [-3.5504, 4.669304, 5.76726], [0.732962, 7.24615, 16.562484], [-2.859907, 4.888062, 16.562484], [2.853308, 6.599823, 17.658093], [-0.700009, 4.241735, 17.658093], [0.720134, 5.962594, 18.68955], [1.433165, 8.320682, 18.68955], [-1.418539, 5.31477, 19.758347], [-0.708406, 2.956682, 19.758347], [0.724321, 9.377063, 20.80102], [1.428978, 7.018975, 20.80102], [-1.415801, 3.22323, 0.540811], [-0.711144, 0.865142, 0.540811], [0.721583, 7.285523, 1.583484], [1.431716, 4.927435, 1.583484], [-1.419988, 1.921523, 2.652281], [-0.706957, 4.279611, 2.652281], [0.713186, 6.00047, 3.683738], [-2.840131, 3.642382, 3.683738], [2.873084, 5.354143, 4.779347], [-0.719785, 2.996055, 4.779347], [-0.716667, 5.572901, 15.574572], [-1.410278, 3.214813, 15.574572], [0.697778, 8.530559, 14.421093], [1.455522, 6.172471, 14.421093], [-1.410593, 3.227793, 13.262418], [3.563893, 5.585881, 13.262418], [0.733114, 7.253265, 12.284213], [-2.860058, 4.895177, 12.284213], [2.850842, 6.611504, 11.176826], [-0.697543, 4.253416, 11.176826], [0.71072, 5.988789, 10.165005], [-2.837665, 3.630701, 10.165005], [2.873236, 5.347028, 9.057618], [-0.719936, 2.98894, 9.057618], [-3.550715, 4.656324, 8.079413], [1.423771, 7.014412, 8.079413], [-1.442344, 4.069734, 6.920738], [-0.6846, 1.711646, 6.920738], [1.423455, 7.027392, 5.76726], [0.729844, 4.669304, 5.76726]]}}, {"cell": "(11-22) twin boundary with one P", "site": "in place of one Co, 0.2 Å from site 1, with like sites only 2.31 Å apart, 11 neighbours at 2.31–2.66 Å and the next at 3.30", "energy_from_the_grain_eV": -0.27, "dft_version": "0.2.0", "k_mesh": [5, 5, 2], "energy_eV": -406147.9503057032, "stress_GPa": [[1.0872, 0.0128, -0.1519], [0.0128, 0.5899, -0.0868], [-0.1519, -0.0868, 0.1087]], "total_site_moment_bohr_magnetons": 150.22, "start_made_by": "relaxation in the learned potential PET-OMat", "start_angstrom": {"symbols": ["Co", "Co", "Co", "Co", "Co", "Co", "Co", "Co", "Co", "Co", "Co", "Co", "Co", "Co", "Co", "Co", "Co", "Co", "Co", "Co", "Co", "Co", "Co", "Co", "Co", "Co", "Co", "Co", "Co", "Co", "Co", "Co", "Co", "Co", "Co", "Co", "Co", "Co", "Co", "Co", "Co", "Co", "Co", "Co", "Co", "Co", "Co", "Co", "Co", "Co", "Co", "Co", "Co", "Co", "Co", "Co", "Co", "Co", "Co", "Co", "Co", "Co", "Co", "Co", "Co", "Co", "Co", "Co", "Co", "Co", "Co", "Co", "Co", "Co", "Co", "P", "Co", "Co", "Co", "Co"], "cell": [[4.280244, 4.716176, 0.0], [-4.280244, 4.716176, 0.0], [0.0, 0.786029, 21.322806]], "positions": [[0.741382, 2.524699, 16.562858], [1.427538, 4.882569, 16.564138], [-1.420568, 6.590417, 17.661478], [-0.695969, 8.948345, 17.66214], [-3.556374, 5.952356, 18.693501], [1.435115, 3.594152, 18.694806], [2.862998, 5.303648, 19.763796], [-0.708992, 7.661324, 19.765472], [0.723858, 4.649392, 20.80919], [-2.853624, 7.00434, 20.808567], [2.859703, 3.211211, 0.550704], [-0.71733, 5.567367, 0.55041], [0.71525, 2.552257, 1.586959], [-2.854364, 4.905479, 1.597422], [-1.425469, 6.618036, 2.66217], [3.562327, 4.263604, 2.666636], [0.695469, 1.266035, 3.681359], [1.426422, 3.61696, 3.684779], [-1.420217, 5.33622, 4.78143], [-0.731312, 7.701773, 4.783602], [3.570679, 5.563148, 15.573496], [-1.39816, 7.921796, 15.575188], [0.710879, 3.82627, 14.417794], [-2.814027, 6.185231, 14.420719], [-1.396487, 7.976507, 13.260627], [-0.700007, 5.620273, 13.260017], [0.755132, 2.565173, 12.274092], [1.439251, 4.924602, 12.276065], [-1.41285, 6.646574, 11.172222], [-0.677183, 8.998866, 11.168207], [0.728476, 1.304861, 10.153814], [1.468949, 3.664478, 10.139423], [-1.400554, 5.389222, 9.06477], [-0.696036, 7.73067, 9.033411], [0.758662, 4.744009, 8.052883], [1.411326, 2.344121, 8.07765], [2.830183, 4.0568, 6.907296], [-0.739799, 6.409711, 6.906038], [1.408813, 2.285521, 5.76304], [-3.574589, 4.671849, 5.741121], [0.74091, 7.24067, 16.563233], [-2.852721, 4.882335, 16.564011], [2.859961, 6.590316, 17.661242], [-0.695957, 4.232341, 17.662123], [0.723769, 5.95309, 18.694063], [1.435409, 8.309993, 18.69479], [-1.417071, 5.302961, 19.763818], [-0.708399, 2.944824, 19.765317], [0.72313, 9.36321, 20.809397], [1.426228, 7.005927, 20.81121], [-1.419384, 3.209234, 0.548858], [-0.716056, 0.848305, 0.54976], [0.71424, 7.270453, 1.599001], [1.419766, 4.915929, 1.601172], [-1.431117, 1.905041, 2.655694], [-0.715463, 4.265013, 2.667224], [0.7096, 5.996162, 3.731878], [-2.85164, 3.604861, 3.720583], [2.836709, 5.352205, 4.796499], [-0.757923, 2.962644, 4.789265], [-0.710271, 5.563076, 15.574034], [-1.398729, 3.204926, 15.575742], [0.713044, 8.542597, 14.418588], [1.467918, 6.182338, 14.419102], [-1.395628, 3.257993, 13.260248], [3.585195, 5.616525, 13.257678], [0.749545, 7.279954, 12.282462], [-2.842169, 4.918488, 12.268053], [2.878247, 6.642045, 11.183737], [-0.672032, 4.291095, 11.178123], [0.731267, 6.014837, 10.165366], [-2.811125, 3.672214, 10.173461], [2.901445, 5.368432, 9.050993], [-0.690967, 3.042825, 9.05676], [-3.517774, 4.670402, 8.045469], [1.504833, 7.060461, 8.207595], [-1.442377, 4.066411, 6.930807], [-0.662277, 1.694321, 6.912938], [1.372161, 7.00503, 5.935595], [0.70024, 4.602929, 5.749827]]}, "relaxed_by_dft_angstrom": {"symbols": ["Co", "Co", "Co", "Co", "Co", "Co", "Co", "Co", "Co", "Co", "Co", "Co", "Co", "Co", "Co", "Co", "Co", "Co", "Co", "Co", "Co", "Co", "Co", "Co", "Co", "Co", "Co", "Co", "Co", "Co", "Co", "Co", "Co", "Co", "Co", "Co", "Co", "Co", "Co", "Co", "Co", "Co", "Co", "Co", "Co", "Co", "Co", "Co", "Co", "Co", "Co", "Co", "Co", "Co", "Co", "Co", "Co", "Co", "Co", "Co", "Co", "Co", "Co", "Co", "Co", "Co", "Co", "Co", "Co", "Co", "Co", "Co", "Co", "Co", "Co", "P", "Co", "Co", "Co", "Co"], "cell": [[4.280244, 4.716176, 0.0], [-4.280244, 4.716176, 0.0], [0.0, 0.786029, 21.322806]], "positions": [[0.740755, 2.500033, 16.563163], [1.427464, 4.859888, 16.568579], [-1.421033, 6.569832, 17.661707], [-0.691053, 8.926501, 17.663099], [-3.558382, 5.9428, 18.695817], [1.439526, 3.580847, 18.695444], [2.862566, 5.29113, 19.759509], [-0.70508, 7.653229, 19.767815], [0.726302, 4.641681, 20.802874], [-2.84799, 6.994738, 20.805232], [2.86005, 3.21588, 0.550729], [-0.713462, 5.563805, 0.541254], [0.716274, 2.553763, 1.571191], [-2.852867, 4.910735, 1.593322], [-1.420574, 6.608848, 2.648699], [3.566562, 4.269766, 2.661635], [0.701835, 1.278292, 3.669246], [1.424486, 3.613108, 3.668596], [-1.416391, 5.352908, 4.791297], [-0.737848, 7.706837, 4.767437], [3.567002, 5.527094, 15.578029], [-1.397161, 7.889879, 15.586051], [0.712356, 3.816995, 14.430208], [-2.815937, 6.174557, 14.42701], [-1.396304, 8.013385, 13.275803], [-0.703666, 5.667895, 13.265914], [0.758468, 2.580311, 12.286474], [1.430419, 4.948419, 12.273747], [-1.41255, 6.669961, 11.188423], [-0.682799, 9.019514, 11.177495], [0.735255, 1.304337, 10.164039], [1.458529, 3.668432, 10.144605], [-1.404124, 5.384513, 9.092612], [-0.709146, 7.742879, 9.038839], [0.760416, 4.758827, 8.05287], [1.407027, 2.366425, 8.071773], [2.845844, 4.059538, 6.903274], [-0.726567, 6.415035, 6.928518], [1.408359, 2.291844, 5.766615], [-3.590299, 4.68597, 5.710754], [0.741033, 7.216466, 16.561619], [-2.852309, 4.86098, 16.566313], [2.859516, 6.570052, 17.660635], [-0.69208, 4.210346, 17.6629], [0.722022, 5.945327, 18.697969], [1.4403, 8.296789, 18.694537], [-1.417458, 5.290068, 19.760617], [-0.704393, 2.935299, 19.767935], [0.724498, 9.355369, 20.802511], [1.431795, 6.99986, 20.811562], [-1.418896, 3.215867, 0.547185], [-0.712191, 0.84287, 0.5429], [0.713819, 7.274418, 1.591778], [1.418042, 4.923104, 1.597934], [-1.427602, 1.900491, 2.63356], [-0.714121, 4.270837, 2.670385], [0.717917, 6.016897, 3.723575], [-2.846609, 3.61416, 3.715776], [2.830212, 5.351239, 4.775235], [-0.765218, 2.949769, 4.776539], [-0.710613, 5.527113, 15.579903], [-1.397311, 3.174272, 15.584197], [0.713781, 8.532785, 14.4297], [1.470284, 6.169421, 14.425337], [-1.393906, 3.298586, 13.274172], [3.583604, 5.65446, 13.258044], [0.758561, 7.299574, 12.291096], [-2.843921, 4.942161, 12.270072], [2.882826, 6.656993, 11.187248], [-0.682181, 4.312089, 11.18133], [0.728853, 6.002956, 10.189298], [-2.820817, 3.682027, 10.163928], [2.903787, 5.344408, 9.081016], [-0.683932, 3.056453, 9.053369], [-3.516909, 4.690988, 8.030961], [1.508359, 7.077112, 8.217505], [-1.443445, 4.073351, 6.919169], [-0.683634, 1.694335, 6.911916], [1.350037, 6.997926, 5.917116], [0.705075, 4.58463, 5.728469]]}}, {"cell": "(11-22) twin boundary with one P", "site": "in place of one Co, 0.1 Å from site 4, with like sites only 2.47 Å apart, 12 neighbours at 2.42–2.56 Å and the next at 3.45", "energy_from_the_grain_eV": 0.008, "dft_version": "0.2.0", "k_mesh": [5, 5, 2], "energy_eV": -406147.6723528725, "stress_GPa": [[1.0714, -0.0633, -0.0541], [-0.0633, 0.5022, 0.2013], [-0.0541, 0.2013, 0.0646]], "total_site_moment_bohr_magnetons": 150.35, "start_made_by": "relaxation in the learned potential PET-OMat", "start_angstrom": {"symbols": ["Co", "Co", "Co", "Co", "Co", "Co", "Co", "Co", "Co", "Co", "Co", "Co", "Co", "Co", "Co", "Co", "Co", "Co", "Co", "Co", "Co", "Co", "Co", "Co", "Co", "Co", "Co", "Co", "Co", "Co", "Co", "Co", "Co", "Co", "Co", "Co", "Co", "Co", "Co", "Co", "Co", "Co", "Co", "Co", "Co", "Co", "Co", "Co", "Co", "Co", "Co", "Co", "Co", "Co", "Co", "Co", "Co", "P", "Co", "Co", "Co", "Co", "Co", "Co", "Co", "Co", "Co", "Co", "Co", "Co", "Co", "Co", "Co", "Co", "Co", "Co", "Co", "Co", "Co", "Co"], "cell": [[4.280244, 4.716176, 0.0], [-4.280244, 4.716176, 0.0], [0.0, 0.786029, 21.322806]], "positions": [[0.738038, 2.537177, 16.570255], [1.424555, 4.895851, 16.5707], [-1.422139, 6.609836, 17.665582], [-0.695171, 8.968541, 17.665486], [-3.554994, 5.973413, 18.69965], [1.437871, 3.615991, 18.697593], [2.865105, 5.328935, 19.768919], [-0.707176, 7.686444, 19.767325], [0.730311, 4.672082, 20.81093], [-2.848716, 7.02522, 20.821927], [2.865959, 3.239058, 0.550807], [-0.701852, 5.6023, 0.549052], [0.71739, 2.58753, 1.591441], [-2.840539, 4.948424, 1.580462], [-1.429906, 6.66104, 2.64977], [3.57118, 4.29806, 2.670833], [0.718342, 1.303769, 3.692941], [1.426793, 3.66415, 3.689897], [-1.409893, 5.36324, 4.793024], [-0.744707, 7.712416, 4.782095], [3.569615, 5.582286, 15.580417], [-1.407113, 7.939629, 15.580714], [0.703611, 3.809889, 14.42588], [-2.820897, 6.167154, 14.425387], [-1.403771, 7.924298, 13.266633], [-0.712381, 5.568738, 13.266203], [0.738803, 2.519151, 12.287839], [1.425367, 4.878572, 12.287446], [-1.421681, 6.592452, 11.178706], [-0.691275, 8.950639, 11.180085], [0.716331, 1.24987, 10.164522], [1.449406, 3.607647, 10.169069], [-1.400343, 5.331606, 9.062263], [-0.710128, 7.689529, 9.058646], [0.731694, 4.625371, 8.091204], [1.430646, 2.275991, 8.082429], [2.841646, 4.061531, 6.927472], [-0.682003, 6.4192, 6.920008], [1.418349, 2.34012, 5.766626], [-3.550399, 4.671292, 5.750312], [0.738077, 7.253906, 16.570103], [-2.855, 4.895999, 16.569839], [2.857916, 6.609497, 17.665871], [-0.695316, 4.251661, 17.665126], [0.724372, 5.97403, 18.700289], [1.437188, 8.33069, 18.699453], [-1.414698, 5.327033, 19.767156], [-0.703504, 2.966872, 19.768058], [0.723955, 9.388705, 20.809231], [1.430946, 7.034577, 20.817003], [-1.408161, 3.239179, 0.537347], [-0.710719, 0.882041, 0.558535], [0.725524, 7.298105, 1.595823], [1.435338, 4.936098, 1.604892], [-1.424485, 1.937327, 2.664795], [-0.711973, 4.303302, 2.658759], [0.708346, 6.016015, 3.687226], [-2.825701, 3.6686, 3.649009], [2.864056, 5.362068, 4.794577], [-0.698041, 3.002082, 4.794164], [-0.71084, 5.582599, 15.579649], [-1.407017, 3.223072, 15.580911], [0.703363, 8.525522, 14.425135], [1.459684, 6.167532, 14.425294], [-1.40282, 3.208848, 13.26713], [3.567497, 5.566987, 13.267298], [0.739864, 7.237845, 12.285827], [-2.853537, 4.877757, 12.285344], [2.857249, 6.592927, 11.180498], [-0.692203, 4.234485, 11.178449], [0.719301, 5.970088, 10.164139], [-2.832456, 3.609573, 10.156066], [2.880067, 5.327001, 9.060379], [-0.719385, 2.96508, 9.061765], [-3.543379, 4.637369, 8.062824], [1.427821, 6.97958, 8.056844], [-1.427272, 4.061874, 6.939002], [-0.679536, 1.695532, 6.92059], [1.430485, 7.085076, 5.746664], [0.742088, 4.707313, 5.783405]]}, "relaxed_by_dft_angstrom": {"symbols": ["Co", "Co", "Co", "Co", "Co", "Co", "Co", "Co", "Co", "Co", "Co", "Co", "Co", "Co", "Co", "Co", "Co", "Co", "Co", "Co", "Co", "Co", "Co", "Co", "Co", "Co", "Co", "Co", "Co", "Co", "Co", "Co", "Co", "Co", "Co", "Co", "Co", "Co", "Co", "Co", "Co", "Co", "Co", "Co", "Co", "Co", "Co", "Co", "Co", "Co", "Co", "Co", "Co", "Co", "Co", "Co", "Co", "P", "Co", "Co", "Co", "Co", "Co", "Co", "Co", "Co", "Co", "Co", "Co", "Co", "Co", "Co", "Co", "Co", "Co", "Co", "Co", "Co", "Co", "Co"], "cell": [[4.280244, 4.716176, 0.0], [-4.280244, 4.716176, 0.0], [0.0, 0.786029, 21.322806]], "positions": [[0.739674, 2.530235, 16.563379], [1.424864, 4.889861, 16.567758], [-1.423384, 6.602711, 17.658825], [-0.692553, 8.965599, 17.663371], [-3.557446, 5.97452, 18.692342], [1.439947, 3.620213, 18.696915], [2.861367, 5.325569, 19.760131], [-0.708985, 7.691521, 19.763495], [0.72584, 4.666278, 20.792845], [-2.848671, 7.036482, 20.826334], [2.860342, 3.244234, 0.534325], [-0.703342, 5.6194, 0.554979], [0.709511, 2.595827, 1.586679], [-2.8429, 4.960876, 1.587726], [-1.440332, 6.676085, 2.636446], [3.567046, 4.329311, 2.672], [0.716248, 1.33426, 3.712774], [1.425899, 3.687433, 3.696288], [-1.420146, 5.398694, 4.811311], [-0.745779, 7.721709, 4.780603], [3.571277, 5.582819, 15.582813], [-1.404672, 7.940319, 15.580629], [0.703794, 3.790371, 14.424589], [-2.814271, 6.146632, 14.42768], [-1.401985, 7.918073, 13.263397], [-0.708395, 5.562158, 13.262551], [0.74309, 2.506616, 12.293826], [1.428276, 4.867771, 12.293726], [-1.421936, 6.576706, 11.179529], [-0.684583, 8.931529, 11.185415], [0.717965, 1.242366, 10.16946], [1.452116, 3.605723, 10.174124], [-1.386309, 5.32168, 9.065322], [-0.704724, 7.685579, 9.060386], [0.752235, 4.591579, 8.08714], [1.435856, 2.24182, 8.107294], [2.85201, 4.052742, 6.928535], [-0.694016, 6.415188, 6.921636], [1.398031, 2.400283, 5.794766], [-3.55143, 4.681429, 5.751946], [0.739948, 7.246611, 16.56562], [-2.85526, 4.890462, 16.570114], [2.857063, 6.602212, 17.658523], [-0.69323, 4.250233, 17.666934], [0.722683, 5.976354, 18.692875], [1.440191, 8.339367, 18.7031], [-1.416738, 5.330096, 19.758872], [-0.70492, 2.966301, 19.768895], [0.720336, 9.392961, 20.798693], [1.425242, 7.048054, 20.821949], [-1.411039, 3.245828, 0.521274], [-0.717357, 0.900865, 0.557811], [0.716025, 7.302281, 1.578069], [1.426718, 4.926654, 1.588627], [-1.430255, 1.937739, 2.645546], [-0.713396, 4.327985, 2.669402], [0.708879, 6.027136, 3.673974], [-2.834872, 3.682376, 3.648926], [2.866654, 5.379828, 4.798709], [-0.717386, 3.024219, 4.77811], [-0.707953, 5.581765, 15.581809], [-1.405122, 3.225382, 15.582345], [0.703694, 8.507153, 14.425263], [1.465388, 6.149424, 14.426735], [-1.400227, 3.202295, 13.264548], [3.571961, 5.559854, 13.264247], [0.742665, 7.226696, 12.292486], [-2.849947, 4.866184, 12.292214], [2.857117, 6.575438, 11.184554], [-0.685568, 4.216198, 11.182304], [0.723547, 5.966521, 10.167088], [-2.826591, 3.607237, 10.162051], [2.889439, 5.316583, 9.06251], [-0.720433, 2.952327, 9.061112], [-3.528192, 4.61349, 8.06444], [1.419438, 6.948628, 8.063803], [-1.409598, 4.047951, 6.948263], [-0.678373, 1.692453, 6.922302], [1.428891, 7.10421, 5.762709], [0.73407, 4.742738, 5.774924]]}}, {"cell": "(11-22) twin boundary with one P", "site": "interstitial, 9 neighbours at 2.13–2.66 Å and the next at 3.32", "energy_from_the_grain_eV": 0.192, "dft_version": "0.2.0", "k_mesh": [5, 5, 2], "energy_eV": -411278.9070464524, "stress_GPa": [[-2.2263, 0.1903, -0.0555], [0.1903, -3.1974, -0.0293], [-0.0555, -0.0293, -3.2671]], "total_site_moment_bohr_magnetons": 151.06, "start_made_by": "relaxation in the learned potential PET-OMat", "start_angstrom": {"symbols": ["Co", "Co", "Co", "Co", "Co", "Co", "Co", "Co", "Co", "Co", "Co", "Co", "Co", "Co", "Co", "Co", "Co", "Co", "Co", "Co", "Co", "Co", "Co", "Co", "Co", "Co", "Co", "Co", "Co", "Co", "Co", "Co", "Co", "Co", "Co", "Co", "Co", "Co", "Co", "Co", "Co", "Co", "Co", "Co", "Co", "Co", "Co", "Co", "Co", "Co", "Co", "Co", "Co", "Co", "Co", "Co", "Co", "Co", "Co", "Co", "Co", "Co", "Co", "Co", "Co", "Co", "Co", "Co", "Co", "Co", "Co", "Co", "Co", "Co", "Co", "Co", "Co", "Co", "Co", "Co", "P"], "cell": [[4.280244, 4.716176, 0.0], [-4.280244, 4.716176, 0.0], [0.0, 0.786029, 21.322806]], "positions": [[0.72447, 2.534848, 16.575871], [1.415789, 4.892572, 16.57533], [-1.436411, 6.604332, 17.664744], [-0.704397, 8.962313, 17.663107], [-3.56949, 5.96659, 18.687792], [1.428588, 3.608842, 18.686992], [2.852685, 5.317214, 19.748802], [-0.712552, 7.676878, 19.74913], [0.715901, 4.664224, 20.783499], [-2.855229, 7.023593, 20.783218], [2.855072, 3.225234, 0.517646], [-0.714473, 5.584528, 0.513026], [0.712011, 2.572383, 1.55322], [-2.854138, 4.931589, 1.548935], [-1.430925, 6.630983, 2.612774], [3.581137, 4.279033, 2.609036], [0.727115, 1.28085, 3.651446], [1.44046, 3.671816, 3.610899], [-1.415373, 5.332711, 4.777594], [-0.743519, 7.665315, 4.690908], [3.558998, 5.579087, 15.598099], [-1.419488, 7.935516, 15.594369], [0.688755, 3.815595, 14.449109], [-2.831955, 6.174373, 14.449263], [-1.422109, 7.939388, 13.293727], [-0.724142, 5.582623, 13.300504], [0.721194, 2.535332, 12.325082], [1.413791, 4.898392, 12.332583], [-1.441712, 6.598696, 11.225138], [-0.690808, 8.96264, 11.228386], [0.721927, 1.264239, 10.20798], [1.441532, 3.653505, 10.24507], [-1.415591, 5.320192, 9.070302], [-0.744176, 7.65382, 9.152543], [0.760574, 4.738895, 8.131956], [1.366248, 2.448496, 8.169556], [2.776421, 4.133978, 6.926455], [-0.476661, 6.702228, 6.922327], [1.364779, 2.473093, 5.685827], [-3.647842, 4.544543, 5.672181], [0.724346, 7.251104, 16.576237], [-2.864151, 4.892667, 16.57492], [2.843784, 6.604427, 17.664832], [-0.70456, 4.245929, 17.662972], [0.710498, 5.966148, 18.687426], [1.428511, 8.32547, 18.686478], [-1.427943, 5.317542, 19.74942], [-0.7123, 2.961284, 19.748957], [0.715924, 9.379777, 20.783684], [1.426432, 7.02404, 20.77981], [-1.422844, 3.227043, 0.520249], [-0.714327, 0.867689, 0.512738], [0.715631, 7.286508, 1.547409], [1.427785, 4.935901, 1.544649], [-1.418899, 1.91359, 2.610715], [-0.715377, 4.293464, 2.620258], [0.707038, 6.013401, 3.642478], [-2.836541, 3.634885, 3.626567], [2.882945, 5.340806, 4.720767], [-0.694084, 2.993207, 4.692427], [-0.721455, 5.579392, 15.597471], [-1.419184, 3.21933, 15.593705], [0.688393, 8.531134, 14.449137], [1.450033, 6.174584, 14.451987], [-1.418944, 3.225677, 13.291762], [3.556675, 5.581334, 13.300526], [0.724816, 7.249675, 12.33138], [-2.867457, 4.894497, 12.329084], [2.849915, 6.597825, 11.228515], [-0.707097, 4.261875, 11.217713], [0.702708, 5.996811, 10.214541], [-2.834887, 3.617297, 10.231774], [2.879028, 5.33032, 9.126441], [-0.695638, 2.980828, 9.152571], [-3.652075, 4.530393, 8.189797], [1.521238, 7.0027, 8.124709], [-1.112003, 3.862289, 6.924472], [-0.653556, 1.599412, 6.925429], [1.524271, 7.020005, 5.729241], [0.764389, 4.760553, 5.722481], [-2.300715, 5.546567, 6.924118]]}, "relaxed_by_dft_angstrom": {"symbols": ["Co", "Co", "Co", "Co", "Co", "Co", "Co", "Co", "Co", "Co", "Co", "Co", "Co", "Co", "Co", "Co", "Co", "Co", "Co", "Co", "Co", "Co", "Co", "Co", "Co", "Co", "Co", "Co", "Co", "Co", "Co", "Co", "Co", "Co", "Co", "Co", "Co", "Co", "Co", "Co", "Co", "Co", "Co", "Co", "Co", "Co", "Co", "Co", "Co", "Co", "Co", "Co", "Co", "Co", "Co", "Co", "Co", "Co", "Co", "Co", "Co", "Co", "Co", "Co", "Co", "Co", "Co", "Co", "Co", "Co", "Co", "Co", "Co", "Co", "Co", "Co", "Co", "Co", "Co", "Co", "P"], "cell": [[4.280244, 4.716176, 0.0], [-4.280244, 4.716176, 0.0], [0.0, 0.786029, 21.322806]], "positions": [[0.717576, 2.520098, 16.574854], [1.414738, 4.878828, 16.574741], [-1.448491, 6.59267, 17.663473], [-0.702807, 8.948355, 17.663741], [-3.582331, 5.965286, 18.688489], [1.428643, 3.608342, 18.686993], [2.841458, 5.309726, 19.740676], [-0.714387, 7.676934, 19.747945], [0.705733, 4.656765, 20.773052], [-2.856721, 7.027424, 20.780546], [2.845431, 3.227738, 0.504482], [-0.715301, 5.584362, 0.501812], [0.705057, 2.584027, 1.555013], [-2.864845, 4.946091, 1.53714], [-1.439459, 6.63379, 2.586655], [3.577, 4.297727, 2.592593], [0.747008, 1.270105, 3.660878], [1.42339, 3.684946, 3.601117], [-1.422352, 5.327132, 4.778681], [-0.727566, 7.658733, 4.626222], [3.561023, 5.56161, 15.616693], [-1.425358, 7.919761, 15.601296], [0.677482, 3.804409, 14.458527], [-2.831866, 6.17036, 14.456207], [-1.430242, 7.958021, 13.303024], [-0.727284, 5.596987, 13.312849], [0.718839, 2.546384, 12.323895], [1.406986, 4.908937, 12.35062], [-1.444864, 6.603609, 11.246952], [-0.693363, 8.978992, 11.249858], [0.74371, 1.248963, 10.197322], [1.427923, 3.665673, 10.263856], [-1.419003, 5.310238, 9.066302], [-0.71789, 7.642319, 9.21815], [0.711284, 4.751881, 8.144877], [1.403494, 2.486858, 8.204387], [2.716949, 4.245281, 6.924878], [-0.483673, 6.846822, 6.921317], [1.393108, 2.515414, 5.670292], [-3.64469, 4.461123, 5.698665], [0.717483, 7.236902, 16.574401], [-2.863504, 4.877832, 16.574034], [2.831521, 6.593646, 17.663712], [-0.704259, 4.232737, 17.660122], [0.696602, 5.963547, 18.685416], [1.428526, 8.326097, 18.685944], [-1.439374, 5.310951, 19.744973], [-0.715217, 2.965206, 19.747797], [0.708625, 9.371441, 20.77425], [1.426139, 7.025281, 20.771994], [-1.429972, 3.228526, 0.518663], [-0.713496, 0.868482, 0.492629], [0.709388, 7.289992, 1.537931], [1.4264, 4.946375, 1.531032], [-1.411602, 1.908191, 2.596508], [-0.72567, 4.325897, 2.614263], [0.717236, 6.009906, 3.613405], [-2.831343, 3.631304, 3.606092], [2.889205, 5.313566, 4.688135], [-0.694184, 2.978384, 4.652131], [-0.722028, 5.564615, 15.609458], [-1.424199, 3.19947, 15.592692], [0.680239, 8.522274, 14.457006], [1.451993, 6.16737, 14.461703], [-1.424667, 3.248036, 13.288467], [3.553546, 5.598227, 13.322665], [0.725337, 7.256078, 12.341562], [-2.879277, 4.907954, 12.345144], [2.863598, 6.596157, 11.239807], [-0.716726, 4.295255, 11.222597], [0.720123, 5.995863, 10.242546], [-2.830055, 3.615455, 10.247931], [2.892338, 5.290474, 9.15685], [-0.695111, 2.956688, 9.18972], [-3.633224, 4.443564, 8.142841], [1.579899, 6.951605, 8.12023], [-1.137038, 3.800749, 6.923577], [-0.554761, 1.597487, 6.924672], [1.579329, 6.981517, 5.725208], [0.712399, 4.787746, 5.717286], [-2.271778, 5.614291, 6.919806]]}}, {"cell": "clean (10-13) twin boundary", "dft_version": "0.2.0", "k_mesh": [5, 4, 2], "energy_eV": -492624.10364061885, "stress_GPa": [[1.2645, -0.041, 0.0491], [-0.041, -0.2056, 0.6245], [0.0491, 0.6245, -1.3736]], "total_site_moment_bohr_magnetons": 182.85, "start_made_by": "relaxation in the learned potential PET-OMat", "start_angstrom": {"symbols": ["Co", "Co", "Co", "Co", "Co", "Co", "Co", "Co", "Co", "Co", "Co", "Co", "Co", "Co", "Co", "Co", "Co", "Co", "Co", "Co", "Co", "Co", "Co", "Co", "Co", "Co", "Co", "Co", "Co", "Co", "Co", "Co", "Co", "Co", "Co", "Co", "Co", "Co", "Co", "Co", "Co", "Co", "Co", "Co", "Co", "Co", "Co", "Co", "Co", "Co", "Co", "Co", "Co", "Co", "Co", "Co", "Co", "Co", "Co", "Co", "Co", "Co", "Co", "Co", "Co", "Co", "Co", "Co", "Co", "Co", "Co", "Co", "Co", "Co", "Co", "Co", "Co", "Co", "Co", "Co", "Co", "Co", "Co", "Co", "Co", "Co", "Co", "Co", "Co", "Co", "Co", "Co", "Co", "Co", "Co", "Co"], "cell": [[7.4136, -0.0, -0.0], [-1.2356, 7.573413, -0.0], [-1.215007, 3.408036, 18.323157]], "positions": [[-0.071308, 6.622977, 14.481164], [2.400143, 10.134631, 14.23582], [1.165683, 8.470798, 15.61734], [-0.070311, 4.372035, 15.399248], [2.402095, 10.296046, 16.721732], [1.16606, 6.199172, 16.549107], [-0.068477, 4.54036, 17.865821], [-0.068237, 8.03134, 17.679883], [2.383431, 2.960263, 0.669732], [2.383671, 6.451243, 0.483794], [1.149134, 4.792431, 1.800508], [-0.086902, 0.695556, 1.627882], [2.385504, 6.619567, 2.950367], [1.149511, 2.520805, 2.732275], [-0.084949, 0.856972, 4.113794], [2.386501, 4.368625, 3.86845], [3.635179, 8.303129, 13.210129], [1.162331, 4.779273, 13.293184], [-0.075213, 2.949952, 12.064503], [-0.074289, 6.498415, 12.054003], [1.15883, 4.775444, 10.830948], [1.159183, 8.288173, 10.879035], [2.392717, 6.615387, 9.615849], [1.15929, 2.550564, 9.904503], [1.155904, 8.441039, 8.445111], [-0.077523, 4.376215, 8.733765], [1.156011, 2.70343, 7.470579], [1.156364, 6.216159, 7.518666], [2.389483, 4.493188, 6.295611], [2.390407, 8.041651, 6.285111], [1.152863, 6.21233, 5.05643], [1.151215, 2.688474, 5.139485], [2.399892, 6.622977, 14.481164], [4.871343, 10.134631, 14.23582], [3.636883, 8.470798, 15.61734], [2.400889, 4.372035, 15.399248], [4.873295, 10.296046, 16.721732], [3.63726, 6.199172, 16.549107], [2.402723, 4.54036, 17.865821], [2.402963, 8.03134, 17.679883], [4.854631, 2.960263, 0.669732], [4.854871, 6.451243, 0.483794], [3.620334, 4.792431, 1.800508], [2.384298, 0.695556, 1.627882], [4.856704, 6.619567, 2.950367], [3.620711, 2.520805, 2.732275], [2.386251, 0.856972, 4.113794], [4.857701, 4.368625, 3.86845], [-1.307221, 8.303129, 13.210129], [3.633531, 4.779273, 13.293184], [2.395987, 2.949952, 12.064503], [2.396911, 6.498415, 12.054003], [3.63003, 4.775444, 10.830948], [3.630383, 8.288173, 10.879035], [4.863917, 6.615387, 9.615849], [3.63049, 2.550564, 9.904503], [3.627104, 8.441039, 8.445111], [2.393677, 4.376215, 8.733765], [3.627211, 2.70343, 7.470579], [3.627564, 6.216159, 7.518666], [4.860683, 4.493188, 6.295611], [4.861607, 8.041651, 6.285111], [3.624063, 6.21233, 5.05643], [3.622415, 2.688474, 5.139485], [4.871092, 6.622977, 14.481164], [-0.071057, 10.134631, 14.23582], [-1.305517, 8.470798, 15.61734], [4.872089, 4.372035, 15.399248], [-0.069105, 10.296046, 16.721732], [-1.30514, 6.199172, 16.549107], [4.873923, 4.54036, 17.865821], [4.874163, 8.03134, 17.679883], [-0.087769, 2.960263, 0.669732], [-0.087529, 6.451243, 0.483794], [6.091534, 4.792431, 1.800508], [4.855498, 0.695556, 1.627882], [-0.085696, 6.619567, 2.950367], [6.091911, 2.520805, 2.732275], [4.857451, 0.856972, 4.113794], [-0.084699, 4.368625, 3.86845], [1.163979, 8.303129, 13.210129], [6.104731, 4.779273, 13.293184], [4.867187, 2.949952, 12.064503], [4.868111, 6.498415, 12.054003], [6.10123, 4.775444, 10.830948], [-1.312017, 8.288173, 10.879035], [-0.078483, 6.615387, 9.615849], [6.10169, 2.550564, 9.904503], [-1.315296, 8.441039, 8.445111], [4.864877, 4.376215, 8.733765], [6.098411, 2.70343, 7.470579], [6.098764, 6.216159, 7.518666], [-0.081717, 4.493188, 6.295611], [-0.080793, 8.041651, 6.285111], [6.095263, 6.21233, 5.05643], [6.093615, 2.688474, 5.139485]]}, "relaxed_by_dft_angstrom": {"symbols": ["Co", "Co", "Co", "Co", "Co", "Co", "Co", "Co", "Co", "Co", "Co", "Co", "Co", "Co", "Co", "Co", "Co", "Co", "Co", "Co", "Co", "Co", "Co", "Co", "Co", "Co", "Co", "Co", "Co", "Co", "Co", "Co", "Co", "Co", "Co", "Co", "Co", "Co", "Co", "Co", "Co", "Co", "Co", "Co", "Co", "Co", "Co", "Co", "Co", "Co", "Co", "Co", "Co", "Co", "Co", "Co", "Co", "Co", "Co", "Co", "Co", "Co", "Co", "Co", "Co", "Co", "Co", "Co", "Co", "Co", "Co", "Co", "Co", "Co", "Co", "Co", "Co", "Co", "Co", "Co", "Co", "Co", "Co", "Co", "Co", "Co", "Co", "Co", "Co", "Co", "Co", "Co", "Co", "Co", "Co", "Co"], "cell": [[7.4136, 0.0, 0.0], [-1.2356, 7.573413, 0.0], [-1.215007, 3.408036, 18.323157]], "positions": [[-0.06932, 6.64885, 14.47396], [2.400984, 10.188951, 14.239893], [1.166637, 8.493924, 15.610114], [-0.069882, 4.396785, 15.414468], [2.402877, 10.306472, 16.720107], [1.166482, 6.215333, 16.553379], [-0.067511, 4.54457, 17.866509], [-0.068581, 8.035026, 17.674411], [2.383775, 2.956576, 0.675203], [2.382705, 6.447033, 0.483105], [1.148712, 4.776269, 1.796236], [-0.087683, 0.68513, 1.629508], [2.385076, 6.594818, 2.935146], [1.148557, 2.497679, 2.739501], [-0.08579, 0.802652, 4.109722], [2.384514, 4.342753, 3.875654], [3.637808, 8.35349, 13.205769], [1.164238, 4.825351, 13.292336], [-0.073833, 2.960245, 12.063854], [-0.073758, 6.544958, 12.053278], [1.159217, 4.806254, 10.841246], [1.15712, 8.32475, 10.874947], [2.392562, 6.612077, 9.636264], [1.158405, 2.586865, 9.895426], [1.156789, 8.404738, 8.454189], [-0.077368, 4.379525, 8.713351], [1.158074, 2.666853, 7.474667], [1.155977, 6.185349, 7.508368], [2.388952, 4.446644, 6.296336], [2.389027, 8.031358, 6.285761], [1.150956, 6.166251, 5.057279], [1.148586, 2.638112, 5.143846], [2.40188, 6.64885, 14.47396], [4.872184, 10.188951, 14.239893], [3.637837, 8.493924, 15.610114], [2.401318, 4.396785, 15.414468], [4.874077, 10.306472, 16.720107], [3.637682, 6.215333, 16.553379], [2.403689, 4.54457, 17.866509], [2.402619, 8.035026, 17.674411], [4.854975, 2.956576, 0.675203], [4.853905, 6.447033, 0.483105], [3.619912, 4.776269, 1.796236], [2.383517, 0.68513, 1.629508], [4.856276, 6.594818, 2.935146], [3.619757, 2.497679, 2.739501], [2.38541, 0.802652, 4.109722], [4.855714, 4.342753, 3.875654], [-1.304592, 8.35349, 13.205769], [3.635438, 4.825351, 13.292336], [2.397367, 2.960245, 12.063854], [2.397442, 6.544958, 12.053278], [3.630417, 4.806254, 10.841246], [3.62832, 8.32475, 10.874947], [4.863762, 6.612077, 9.636264], [3.629605, 2.586865, 9.895426], [3.627989, 8.404738, 8.454189], [2.393832, 4.379525, 8.713351], [3.629274, 2.666853, 7.474667], [3.627177, 6.185349, 7.508368], [4.860152, 4.446644, 6.296336], [4.860227, 8.031358, 6.285761], [3.622156, 6.166251, 5.057279], [3.619786, 2.638112, 5.143846], [4.87308, 6.64885, 14.47396], [-0.070216, 10.188951, 14.239893], [-1.304563, 8.493924, 15.610114], [4.872518, 4.396785, 15.414468], [-0.068323, 10.306472, 16.720107], [-1.304718, 6.215333, 16.553379], [4.874889, 4.54457, 17.866509], [4.873819, 8.035026, 17.674411], [-0.087425, 2.956576, 0.675203], [-0.088495, 6.447033, 0.483105], [6.091112, 4.776269, 1.796236], [4.854717, 0.68513, 1.629508], [-0.086124, 6.594818, 2.935146], [6.090957, 2.497679, 2.739501], [4.85661, 0.802652, 4.109722], [-0.086686, 4.342753, 3.875654], [1.166608, 8.35349, 13.205769], [6.106638, 4.825351, 13.292336], [4.868567, 2.960245, 12.063854], [4.868642, 6.544958, 12.053278], [6.101617, 4.806254, 10.841246], [-1.31408, 8.32475, 10.874947], [-0.078638, 6.612077, 9.636264], [6.100805, 2.586865, 9.895426], [-1.314411, 8.404738, 8.454189], [4.865032, 4.379525, 8.713351], [6.100474, 2.666853, 7.474667], [6.098377, 6.185349, 7.508368], [-0.082248, 4.446644, 6.296336], [-0.082173, 8.031358, 6.285761], [6.093356, 6.166251, 5.057279], [6.090986, 2.638112, 5.143846]]}}, {"cell": "(10-13) twin boundary with one P", "site": "in place of one Co, 0.1 Å from site 1, with like sites only 2.33 Å apart, 11 neighbours at 2.31–2.56 Å and the next at 3.43", "energy_from_the_grain_eV": -0.233, "dft_version": "0.2.0", "k_mesh": [5, 4, 2], "energy_eV": -488252.47321541613, "stress_GPa": [[1.2832, 0.0115, 0.012], [0.0115, 0.013, 0.4434], [0.012, 0.4434, -0.9859]], "total_site_moment_bohr_magnetons": 180.07, "start_made_by": "relaxation in the learned potential PET-OMat", "start_angstrom": {"symbols": ["Co", "Co", "Co", "Co", "Co", "Co", "Co", "Co", "Co", "Co", "Co", "Co", "Co", "Co", "Co", "Co", "Co", "Co", "Co", "Co", "Co", "Co", "Co", "Co", "Co", "Co", "Co", "Co", "Co", "Co", "Co", "Co", "Co", "Co", "Co", "Co", "Co", "Co", "Co", "Co", "Co", "Co", "Co", "Co", "Co", "Co", "Co", "Co", "Co", "Co", "Co", "Co", "Co", "Co", "Co", "Co", "Co", "Co", "Co", "Co", "Co", "Co", "Co", "Co", "Co", "Co", "Co", "Co", "Co", "Co", "Co", "Co", "Co", "Co", "Co", "Co", "Co", "Co", "Co", "Co", "Co", "Co", "Co", "Co", "Co", "Co", "Co", "Co", "Co", "Co", "P", "Co", "Co", "Co", "Co", "Co"], "cell": [[7.4136, 0.0, 0.0], [-1.2356, 7.573413, 0.0], [-1.215007, 3.408036, 18.323157]], "positions": [[-0.066642, 6.655212, 14.475725], [2.403791, 10.194378, 14.243004], [1.168137, 8.498183, 15.615007], [-0.068223, 4.401219, 15.417876], [2.40429, 10.309551, 16.724982], [1.168607, 6.217715, 16.556128], [-0.067991, 4.547282, 17.8725], [-0.068689, 8.035431, 17.680419], [2.383877, 2.959134, 0.678225], [2.383892, 6.446929, 0.488991], [1.145278, 4.776772, 1.803591], [-0.089363, 0.686039, 1.641052], [2.386607, 6.597501, 2.93924], [1.149639, 2.497253, 2.740575], [-0.087336, 0.805093, 4.12099], [2.382834, 4.348368, 3.871706], [3.642657, 8.360696, 13.205661], [1.166034, 4.832845, 13.292919], [-0.073961, 2.970215, 12.061085], [-0.071166, 6.553438, 12.052281], [1.160681, 4.819083, 10.835683], [1.155834, 8.330699, 10.876629], [2.401364, 6.633986, 9.626608], [1.168845, 2.596135, 9.904176], [1.159238, 8.408658, 8.452449], [-0.074732, 4.383102, 8.717266], [1.188923, 2.670951, 7.461184], [1.158116, 6.19098, 7.511472], [2.38937, 4.456425, 6.292589], [2.379483, 8.0201, 6.278764], [1.145422, 6.15396, 5.064228], [1.162125, 2.637544, 5.129164], [2.405647, 6.654877, 14.475668], [4.874614, 10.194852, 14.241098], [3.63946, 8.497921, 15.613879], [2.403525, 4.401477, 15.417309], [4.874957, 10.309153, 16.724105], [3.639952, 6.218575, 16.559974], [2.405882, 4.547027, 17.872739], [2.405041, 8.03555, 17.680581], [4.860891, 2.955121, 0.690167], [4.855361, 6.447409, 0.490895], [3.622264, 4.776077, 1.804254], [2.382975, 0.683599, 1.631518], [4.854978, 6.589685, 2.944862], [3.6185, 2.496201, 2.740391], [2.383921, 0.793189, 4.105798], [4.862461, 4.328292, 3.893381], [-1.299966, 8.360723, 13.204415], [3.638217, 4.832248, 13.292375], [2.398476, 2.973541, 12.06485], [2.399262, 6.55159, 12.05115], [3.632678, 4.820577, 10.833371], [3.628437, 8.332362, 10.873007], [4.863012, 6.622747, 9.627001], [3.620528, 2.595506, 9.903616], [3.632734, 8.436819, 8.437009], [2.396495, 4.391603, 8.712297], [3.607935, 2.670847, 7.459357], [3.624777, 6.194059, 7.516486], [4.848573, 4.464601, 6.299917], [4.85995, 7.996306, 6.273661], [3.625532, 6.160108, 5.067303], [3.598919, 2.637001, 5.128469], [4.876263, 6.65545, 14.476379], [-0.067598, 10.194784, 14.242331], [-1.303175, 8.498637, 15.613061], [4.874533, 4.402128, 15.417674], [-0.067454, 10.309914, 16.725548], [-1.302644, 6.218989, 16.559739], [4.876308, 4.545145, 17.872461], [4.875012, 8.036336, 17.681304], [-0.093268, 2.954803, 0.690328], [-0.090248, 6.448009, 0.489948], [6.090033, 4.772022, 1.806772], [4.858097, 0.687005, 1.639183], [-0.08802, 6.588357, 2.942806], [6.090523, 2.493348, 2.798641], [4.856086, 0.805545, 4.119936], [-0.097529, 4.326339, 3.891908], [1.171585, 8.359958, 13.208178], [6.109066, 4.832953, 13.293971], [4.870572, 2.971464, 12.060667], [4.870413, 6.553928, 12.053353], [6.103188, 4.820765, 10.839015], [-1.313851, 8.330233, 10.870345], [-0.08397, 6.627054, 9.624049], [6.101509, 2.597228, 9.920844], [-1.314587, 8.437756, 8.437598], [4.869366, 4.381834, 8.715043], [6.106343, 2.690928, 7.566214], [6.10099, 6.203855, 7.512739], [-0.07302, 4.456239, 6.299435], [-0.072495, 8.023839, 6.279877], [6.093037, 6.163097, 5.061565], [6.086745, 2.618517, 5.276285]]}, "relaxed_by_dft_angstrom": {"symbols": ["Co", "Co", "Co", "Co", "Co", "Co", "Co", "Co", "Co", "Co", "Co", "Co", "Co", "Co", "Co", "Co", "Co", "Co", "Co", "Co", "Co", "Co", "Co", "Co", "Co", "Co", "Co", "Co", "Co", "Co", "Co", "Co", "Co", "Co", "Co", "Co", "Co", "Co", "Co", "Co", "Co", "Co", "Co", "Co", "Co", "Co", "Co", "Co", "Co", "Co", "Co", "Co", "Co", "Co", "Co", "Co", "Co", "Co", "Co", "Co", "Co", "Co", "Co", "Co", "Co", "Co", "Co", "Co", "Co", "Co", "Co", "Co", "Co", "Co", "Co", "Co", "Co", "Co", "Co", "Co", "Co", "Co", "Co", "Co", "Co", "Co", "Co", "Co", "Co", "Co", "P", "Co", "Co", "Co", "Co", "Co"], "cell": [[7.4136, 0.0, 0.0], [-1.2356, 7.573413, 0.0], [-1.215007, 3.408036, 18.323157]], "positions": [[-0.067108, 6.650157, 14.47367], [2.404742, 10.190543, 14.244277], [1.16778, 8.494534, 15.615994], [-0.06766, 4.397457, 15.424413], [2.404841, 10.308988, 16.719247], [1.167814, 6.217138, 16.55752], [-0.068181, 4.547321, 17.870327], [-0.069529, 8.032908, 17.684992], [2.383794, 2.96167, 0.6726], [2.383818, 6.447613, 0.49075], [1.148024, 4.780417, 1.797105], [-0.089568, 0.688976, 1.643437], [2.387715, 6.604537, 2.93279], [1.151846, 2.501465, 2.739657], [-0.08873, 0.819743, 4.11507], [2.383601, 4.358253, 3.875449], [3.641356, 8.351197, 13.208301], [1.167331, 4.821825, 13.291629], [-0.074206, 2.95982, 12.048857], [-0.069534, 6.546378, 12.05239], [1.164658, 4.80951, 10.835331], [1.152774, 8.321661, 10.878073], [2.400237, 6.634725, 9.622965], [1.171557, 2.587354, 9.906655], [1.159695, 8.411442, 8.450089], [-0.081811, 4.389241, 8.737475], [1.182944, 2.675905, 7.462391], [1.157993, 6.197162, 7.508718], [2.389914, 4.467473, 6.288935], [2.373796, 8.029023, 6.279009], [1.143528, 6.157489, 5.06411], [1.166693, 2.648404, 5.126217], [2.40615, 6.647749, 14.473485], [4.875018, 10.19083, 14.242788], [3.639224, 8.495209, 15.610321], [2.403715, 4.398317, 15.423488], [4.874632, 10.309536, 16.71941], [3.639488, 6.216024, 16.564619], [2.404904, 4.547941, 17.870643], [2.405997, 8.033824, 17.683686], [4.860771, 2.959212, 0.684264], [4.854597, 6.448098, 0.498243], [3.61995, 4.780967, 1.797364], [2.381658, 0.683773, 1.636539], [4.854787, 6.595163, 2.947465], [3.616607, 2.499482, 2.739549], [2.383157, 0.79783, 4.108499], [4.859959, 4.338123, 3.891148], [-1.297239, 8.352133, 13.209304], [3.638026, 4.823327, 13.288362], [2.399427, 2.965067, 12.06636], [2.398725, 6.544364, 12.051621], [3.627601, 4.811174, 10.832034], [3.629261, 8.32014, 10.873416], [4.860151, 6.596181, 9.619574], [3.617319, 2.584876, 9.905468], [3.627432, 8.43438, 8.444618], [2.396663, 4.387687, 8.712234], [3.619038, 2.677877, 7.460195], [3.627131, 6.204775, 7.517647], [4.848108, 4.463821, 6.305378], [4.859794, 8.009463, 6.293408], [3.626033, 6.180968, 5.075477], [3.592607, 2.64858, 5.125444], [4.875724, 6.651562, 14.476002], [-0.067754, 10.189738, 14.244485], [-1.303724, 8.49589, 15.61159], [4.873682, 4.399707, 15.422393], [-0.067199, 10.310338, 16.719819], [-1.302307, 6.217876, 16.563702], [4.876424, 4.545787, 17.865495], [4.874885, 8.038521, 17.681054], [-0.094203, 2.95679, 0.685593], [-0.089555, 6.447519, 0.493797], [6.089603, 4.78107, 1.79848], [4.85807, 0.691336, 1.638922], [-0.089205, 6.592016, 2.941744], [6.090183, 2.494622, 2.795562], [4.85625, 0.820866, 4.111852], [-0.096806, 4.332298, 3.890792], [1.173011, 8.350814, 13.211746], [6.109958, 4.827066, 13.297078], [4.872839, 2.959781, 12.049593], [4.870023, 6.547418, 12.058032], [6.103402, 4.815654, 10.853876], [-1.313863, 8.32169, 10.877735], [-0.078856, 6.612709, 9.609514], [6.102295, 2.590837, 9.931302], [-1.308933, 8.437625, 8.453045], [4.877168, 4.382702, 8.733015], [6.107858, 2.671194, 7.534273], [6.100423, 6.22547, 7.517151], [-0.075722, 4.452609, 6.307173], [-0.064674, 8.030475, 6.282972], [6.090912, 6.176143, 5.07405], [6.084011, 2.645633, 5.227936]]}}, {"cell": "(10-13) twin boundary with one P", "site": "in place of one Co, 0.1 Å from site 5, with like sites only 2.47 Å apart, 12 neighbours at 2.32–2.73 Å and the next at 3.41", "energy_from_the_grain_eV": -0.083, "dft_version": "0.2.0", "k_mesh": [5, 4, 2], "energy_eV": -488252.32145468134, "stress_GPa": [[1.326, -0.0555, -0.5662], [-0.0555, -1.2821, 0.6074], [-0.5662, 0.6074, -0.8395]], "total_site_moment_bohr_magnetons": 180.88, "start_made_by": "relaxation in the learned potential PET-OMat", "start_angstrom": {"symbols": ["Co", "Co", "Co", "Co", "Co", "Co", "Co", "Co", "Co", "Co", "Co", "Co", "Co", "Co", "Co", "Co", "Co", "Co", "Co", "Co", "Co", "Co", "Co", "Co", "Co", "Co", "Co", "Co", "Co", "Co", "Co", "Co", "Co", "Co", "Co", "Co", "Co", "Co", "Co", "Co", "Co", "Co", "Co", "Co", "Co", "Co", "Co", "Co", "Co", "Co", "Co", "Co", "Co", "Co", "Co", "Co", "Co", "Co", "Co", "Co", "Co", "Co", "Co", "Co", "Co", "Co", "Co", "Co", "Co", "Co", "Co", "Co", "Co", "Co", "Co", "Co", "Co", "Co", "Co", "Co", "Co", "Co", "Co", "P", "Co", "Co", "Co", "Co", "Co", "Co", "Co", "Co", "Co", "Co", "Co", "Co"], "cell": [[7.4136, 0.0, 0.0], [-1.2356, 7.573413, 0.0], [-1.215007, 3.408036, 18.323157]], "positions": [[-0.048289, 6.653626, 14.486341], [2.415759, 10.189494, 14.231572], [1.173714, 8.498472, 15.615076], [-0.064657, 4.397989, 15.412042], [2.409693, 10.30823, 16.720492], [1.17452, 6.215488, 16.558391], [-0.063922, 4.549129, 17.866843], [-0.063651, 8.037777, 17.676728], [2.387194, 2.960337, 0.679478], [2.38674, 6.450688, 0.485076], [1.150423, 4.780464, 1.800434], [-0.084768, 0.689412, 1.633064], [2.386321, 6.598991, 2.9402], [1.150084, 2.502146, 2.744303], [-0.086406, 0.806923, 4.1159], [2.385141, 4.34717, 3.881819], [3.647369, 8.360995, 13.19793], [1.171065, 4.819534, 13.300514], [-0.076512, 2.980158, 12.068355], [-0.036065, 6.541047, 12.060222], [1.157517, 4.800139, 10.84301], [1.142598, 8.3323, 10.881065], [2.373701, 6.61603, 9.63294], [1.142009, 2.576381, 9.908497], [1.152074, 8.409414, 8.457485], [-0.083977, 4.381614, 8.727054], [1.152003, 2.67213, 7.484521], [1.150703, 6.186725, 7.513886], [2.386758, 4.450659, 6.304571], [2.386274, 8.033987, 6.292774], [1.149692, 6.169905, 5.063071], [1.147175, 2.642374, 5.151622], [2.402878, 6.654063, 14.484305], [4.881937, 10.196382, 14.235252], [3.6461, 8.496891, 15.607856], [2.409988, 4.398895, 15.413347], [4.878862, 10.309568, 16.721533], [3.649985, 6.220979, 16.545502], [2.410262, 4.548427, 17.867165], [2.409337, 8.037648, 17.675876], [4.85823, 2.960009, 0.67545], [4.857691, 6.451186, 0.486387], [3.622043, 4.780172, 1.800226], [2.386587, 0.689071, 1.632179], [4.857339, 6.598832, 2.9411], [3.622338, 2.502059, 2.744031], [2.384893, 0.806903, 4.115435], [4.85624, 4.347675, 3.882429], [-1.271018, 8.365887, 13.20822], [3.642458, 4.829373, 13.301103], [2.397408, 2.963957, 12.068058], [2.366359, 6.54204, 12.057016], [3.630503, 4.814094, 10.843946], [3.597887, 8.339774, 10.882144], [4.85381, 6.617924, 9.658267], [3.626906, 2.59167, 9.911349], [3.62366, 8.409377, 8.462284], [2.389785, 4.380975, 8.723592], [3.625723, 2.670347, 7.48288], [3.625762, 6.189392, 7.524385], [4.856655, 4.449953, 6.304035], [4.856836, 8.03606, 6.296202], [3.620875, 6.170715, 5.066635], [3.618226, 2.641853, 5.151128], [4.884049, 6.651614, 14.451824], [-0.068149, 10.182335, 14.237312], [-1.300962, 8.496316, 15.61337], [4.878755, 4.399955, 15.414625], [-0.063368, 10.310254, 16.7205], [-1.302985, 6.220807, 16.545979], [4.87968, 4.547659, 17.868074], [4.878703, 8.039697, 17.675611], [-0.084074, 2.96035, 0.675578], [-0.084558, 6.451425, 0.485558], [6.093085, 4.779914, 1.799885], [4.857963, 0.689214, 1.633188], [-0.085772, 6.599043, 2.94037], [6.092878, 2.502633, 2.743525], [4.856566, 0.806728, 4.115762], [-0.086423, 4.34735, 3.882419], [1.184846, 8.361517, 13.208545], [6.109409, 4.832981, 13.302127], [4.870883, 2.968677, 12.068243], [4.86824, 6.531771, 12.058139], [6.094388, 4.819937, 10.845325], [-1.323236, 8.330978, 10.897176], [-0.077881, 6.618502, 9.635945], [6.095705, 2.596566, 9.910524], [-1.321601, 8.408695, 8.465686], [4.859789, 4.38336, 8.723603], [6.095058, 2.671404, 7.483738], [6.089128, 6.189993, 7.525209], [-0.087291, 4.451226, 6.305619], [-0.086689, 8.035013, 6.293911], [6.092156, 6.17108, 5.067288], [6.089633, 2.642095, 5.151022]]}, "relaxed_by_dft_angstrom": {"symbols": ["Co", "Co", "Co", "Co", "Co", "Co", "Co", "Co", "Co", "Co", "Co", "Co", "Co", "Co", "Co", "Co", "Co", "Co", "Co", "Co", "Co", "Co", "Co", "Co", "Co", "Co", "Co", "Co", "Co", "Co", "Co", "Co", "Co", "Co", "Co", "Co", "Co", "Co", "Co", "Co", "Co", "Co", "Co", "Co", "Co", "Co", "Co", "Co", "Co", "Co", "Co", "Co", "Co", "Co", "Co", "Co", "Co", "Co", "Co", "Co", "Co", "Co", "Co", "Co", "Co", "Co", "Co", "Co", "Co", "Co", "Co", "Co", "Co", "Co", "Co", "Co", "Co", "Co", "Co", "Co", "Co", "Co", "Co", "P", "Co", "Co", "Co", "Co", "Co", "Co", "Co", "Co", "Co", "Co", "Co", "Co"], "cell": [[7.4136, 0.0, 0.0], [-1.2356, 7.573413, 0.0], [-1.215007, 3.408036, 18.323157]], "positions": [[0.0227, 6.635911, 14.497377], [2.528727, 10.184675, 14.22188], [1.201582, 8.485116, 15.607474], [-0.011557, 4.408968, 15.393309], [2.439912, 10.296647, 16.731465], [1.234677, 6.219465, 16.548794], [-0.034998, 4.541106, 17.880594], [-0.017737, 8.048771, 17.664142], [2.404239, 2.954422, 0.691126], [2.417426, 6.458127, 0.477422], [1.162525, 4.773687, 1.813706], [-0.060956, 0.697448, 1.629048], [2.391642, 6.591195, 2.953683], [1.165335, 2.51267, 2.74186], [-0.084957, 0.804554, 4.13039], [2.399395, 4.358909, 3.875848], [3.910424, 8.332471, 13.109065], [1.211483, 4.803813, 13.30676], [-0.094823, 2.98329, 12.069961], [-0.047824, 6.53329, 12.072602], [1.100703, 4.783246, 10.829857], [0.889387, 8.363306, 10.911304], [2.289115, 6.608905, 9.61787], [0.990281, 2.572288, 9.91626], [1.116578, 8.408391, 8.466841], [-0.168209, 4.39732, 8.736779], [1.11995, 2.669584, 7.498181], [1.079214, 6.189543, 7.513727], [2.367541, 4.443615, 6.302995], [2.342204, 8.031923, 6.296722], [1.146923, 6.177441, 5.063491], [1.162169, 2.637251, 5.16358], [2.470003, 6.638722, 14.481286], [4.972124, 10.19777, 14.23591], [3.679066, 8.487767, 15.585969], [2.472677, 4.414485, 15.396696], [4.909215, 10.300039, 16.736092], [3.707862, 6.235341, 16.526042], [2.439191, 4.540484, 17.882827], [2.455015, 8.050557, 17.653062], [4.875316, 2.953171, 0.683652], [4.887319, 6.461724, 0.478769], [3.635619, 4.773684, 1.807711], [2.409333, 0.697543, 1.625287], [4.862322, 6.59259, 2.95453], [3.638542, 2.512042, 2.737871], [2.383608, 0.805138, 4.126922], [4.869864, 4.361513, 3.875771], [-1.021279, 8.412609, 13.233355], [3.677181, 4.812674, 13.319781], [2.384493, 2.980037, 12.068605], [2.354662, 6.536609, 12.031838], [3.578403, 4.804239, 10.823046], [3.34525, 8.385565, 10.853336], [4.770032, 6.604683, 9.626715], [3.482412, 2.611508, 9.895171], [3.586651, 8.411471, 8.448245], [2.300494, 4.399016, 8.730734], [3.586218, 2.660357, 7.471026], [3.555983, 6.196666, 7.531811], [4.840681, 4.442118, 6.302591], [4.816546, 8.037516, 6.303555], [3.620107, 6.177541, 5.067958], [3.634825, 2.640044, 5.150066], [4.954551, 6.63761, 14.477455], [0.041506, 10.200764, 14.24532], [-1.272332, 8.489604, 15.62536], [4.936477, 4.407834, 15.408945], [-0.029199, 10.305487, 16.73169], [-1.24512, 6.232913, 16.531062], [4.906945, 4.540498, 17.883709], [4.917346, 8.052872, 17.66466], [-0.065328, 2.954829, 0.683829], [-0.053267, 6.458943, 0.47778], [6.106335, 4.772896, 1.811185], [4.879321, 0.696813, 1.626472], [-0.081905, 6.593019, 2.951432], [6.108366, 2.513404, 2.734314], [4.856135, 0.804396, 4.125937], [-0.072009, 4.357916, 3.879692], [1.429851, 8.388869, 13.17516], [6.143218, 4.818578, 13.310769], [4.857536, 2.96439, 12.062814], [4.858844, 6.485399, 12.054781], [6.042913, 4.797798, 10.8159], [-1.593653, 8.303794, 10.988917], [-0.154519, 6.60739, 9.636192], [5.976987, 2.596866, 9.900384], [-1.361491, 8.408513, 8.498597], [4.778694, 4.384954, 8.72048], [6.066968, 2.659839, 7.470041], [6.019439, 6.196543, 7.536274], [-0.102359, 4.438809, 6.306561], [-0.134572, 8.039707, 6.318787], [6.092892, 6.17591, 5.070112], [6.103372, 2.641238, 5.145319]]}}, {"cell": "(10-13) twin boundary with one P", "site": "in place of one Co, 0.1 Å from site 2, with like sites only 2.47 Å apart, 12 neighbours at 2.35–2.67 Å and the next at 3.43", "energy_from_the_grain_eV": 0.052, "dft_version": "0.2.0", "k_mesh": [5, 4, 2], "energy_eV": -488252.18994085066, "stress_GPa": [[1.2445, -0.0251, 0.0197], [-0.0251, -0.1031, 0.481], [0.0197, 0.481, -1.2323]], "total_site_moment_bohr_magnetons": 180.27, "start_made_by": "relaxation in the learned potential PET-OMat", "start_angstrom": {"symbols": ["Co", "Co", "Co", "Co", "Co", "Co", "Co", "Co", "Co", "Co", "Co", "Co", "Co", "Co", "Co", "Co", "Co", "Co", "Co", "Co", "Co", "Co", "Co", "Co", "Co", "Co", "Co", "Co", "Co", "Co", "Co", "Co", "Co", "Co", "Co", "Co", "Co", "Co", "Co", "Co", "Co", "Co", "Co", "Co", "Co", "Co", "Co", "Co", "Co", "Co", "Co", "Co", "Co", "Co", "Co", "Co", "P", "Co", "Co", "Co", "Co", "Co", "Co", "Co", "Co", "Co", "Co", "Co", "Co", "Co", "Co", "Co", "Co", "Co", "Co", "Co", "Co", "Co", "Co", "Co", "Co", "Co", "Co", "Co", "Co", "Co", "Co", "Co", "Co", "Co", "Co", "Co", "Co", "Co", "Co", "Co"], "cell": [[7.4136, 0.0, 0.0], [-1.2356, 7.573413, 0.0], [-1.215007, 3.408036, 18.323157]], "positions": [[-0.066043, 6.657263, 14.482557], [2.403439, 10.198915, 14.243992], [1.168162, 8.50277, 15.618206], [-0.067991, 4.404471, 15.419288], [2.404556, 10.313735, 16.723803], [1.169631, 6.222029, 16.557723], [-0.066823, 4.549659, 17.871867], [-0.06731, 8.038826, 17.680924], [2.38478, 2.959564, 0.681109], [2.383619, 6.449108, 0.488712], [1.14857, 4.7763, 1.803502], [-0.087659, 0.685787, 1.635013], [2.384571, 6.592552, 2.942154], [1.148893, 2.495884, 2.744559], [-0.087716, 0.794624, 4.119658], [2.383123, 4.339575, 3.886528], [3.641817, 8.375854, 13.161795], [1.167962, 4.837416, 13.294527], [-0.073029, 2.976134, 12.069653], [-0.071276, 6.553495, 12.063202], [1.167696, 4.827138, 10.835149], [1.145696, 8.335898, 10.894613], [2.379951, 6.615937, 9.635636], [1.161103, 2.599212, 9.901386], [1.13892, 8.395639, 8.463375], [-0.074121, 4.376631, 8.716073], [1.166085, 2.662285, 7.477358], [1.14325, 6.168438, 7.506941], [2.405911, 4.432421, 6.318889], [2.366922, 8.022015, 6.25983], [1.149796, 6.152963, 5.063215], [1.146143, 2.631821, 5.146884], [2.407682, 6.665659, 14.473671], [4.874472, 10.19805, 14.244419], [3.639133, 8.503257, 15.602245], [2.403083, 4.408162, 15.417647], [4.873995, 10.313182, 16.7245], [3.639496, 6.224194, 16.556072], [2.405274, 4.549386, 17.871211], [2.405599, 8.040603, 17.677797], [4.854672, 2.959174, 0.681981], [4.854131, 6.449765, 0.488938], [3.619356, 4.776032, 1.804329], [2.384043, 0.685363, 1.634498], [4.855352, 6.592591, 2.942352], [3.618462, 2.495746, 2.749254], [2.384383, 0.793234, 4.119377], [4.854258, 4.339089, 3.885945], [-1.297343, 8.364551, 13.218894], [3.63774, 4.841297, 13.297883], [2.399189, 2.977606, 12.067268], [2.400762, 6.56151, 12.054385], [3.630113, 4.822492, 10.844168], [3.626311, 8.340221, 10.824665], [4.877813, 6.623161, 9.638206], [3.624333, 2.61508, 9.927908], [3.631649, 8.379853, 8.408713], [2.398599, 4.382259, 8.714211], [3.645598, 2.642805, 7.503669], [3.62807, 6.214097, 7.511191], [4.85384, 4.443099, 6.314321], [4.878074, 8.025865, 6.263297], [3.620671, 6.161978, 5.06562], [3.615386, 2.63376, 5.157184], [4.872727, 6.66615, 14.474522], [-0.067461, 10.200725, 14.24681], [-1.302773, 8.503256, 15.618655], [4.874639, 4.408096, 15.418179], [-0.066801, 10.313928, 16.72648], [-1.303738, 6.222027, 16.557611], [4.875398, 4.549779, 17.871473], [4.87298, 8.039975, 17.677723], [-0.087928, 2.959854, 0.681067], [-0.088459, 6.449194, 0.488411], [6.090094, 4.77626, 1.802845], [4.854932, 0.685624, 1.634946], [-0.086859, 6.591889, 2.941014], [6.091112, 2.496403, 2.748135], [4.855236, 0.801191, 4.111323], [-0.08782, 4.337061, 3.882208], [1.168262, 8.364974, 13.217761], [6.107846, 4.839468, 13.297482], [4.870441, 2.982897, 12.07894], [4.86823, 6.561991, 12.056048], [6.098014, 4.830602, 10.83866], [-1.304121, 8.338195, 10.896475], [-0.077621, 6.61251, 9.645398], [6.109197, 2.617221, 9.930065], [-1.29032, 8.400848, 8.465091], [4.865961, 4.398567, 8.719449], [6.09311, 2.644958, 7.501692], [6.112544, 6.175795, 7.508799], [-0.093374, 4.417149, 6.309732], [-0.082313, 8.027453, 6.290455], [6.093608, 6.155249, 5.064601], [6.087178, 2.634208, 5.154287]]}, "relaxed_by_dft_angstrom": {"symbols": ["Co", "Co", "Co", "Co", "Co", "Co", "Co", "Co", "Co", "Co", "Co", "Co", "Co", "Co", "Co", "Co", "Co", "Co", "Co", "Co", "Co", "Co", "Co", "Co", "Co", "Co", "Co", "Co", "Co", "Co", "Co", "Co", "Co", "Co", "Co", "Co", "Co", "Co", "Co", "Co", "Co", "Co", "Co", "Co", "Co", "Co", "Co", "Co", "Co", "Co", "Co", "Co", "Co", "Co", "Co", "Co", "P", "Co", "Co", "Co", "Co", "Co", "Co", "Co", "Co", "Co", "Co", "Co", "Co", "Co", "Co", "Co", "Co", "Co", "Co", "Co", "Co", "Co", "Co", "Co", "Co", "Co", "Co", "Co", "Co", "Co", "Co", "Co", "Co", "Co", "Co", "Co", "Co", "Co", "Co", "Co"], "cell": [[7.4136, 0.0, 0.0], [-1.2356, 7.573413, 0.0], [-1.215007, 3.408036, 18.323157]], "positions": [[-0.066336, 6.647491, 14.483271], [2.405391, 10.189736, 14.241517], [1.167735, 8.493801, 15.621348], [-0.06801, 4.396594, 15.421171], [2.404976, 10.309667, 16.722094], [1.168811, 6.218541, 16.557327], [-0.067115, 4.548472, 17.870394], [-0.067223, 8.036535, 17.682565], [2.385574, 2.960392, 0.678509], [2.383618, 6.450299, 0.488385], [1.14845, 4.779358, 1.80578], [-0.087378, 0.690221, 1.636275], [2.383698, 6.602843, 2.937553], [1.149114, 2.506766, 2.73915], [-0.090105, 0.805795, 4.118614], [2.380081, 4.353401, 3.882709], [3.642029, 8.360497, 13.168067], [1.169057, 4.823639, 13.293523], [-0.06922, 2.964064, 12.066502], [-0.071142, 6.541304, 12.065706], [1.166109, 4.817368, 10.837455], [1.139896, 8.323172, 10.897542], [2.382854, 6.619388, 9.633227], [1.159493, 2.590084, 9.897368], [1.138822, 8.404351, 8.464595], [-0.074562, 4.376412, 8.719447], [1.169196, 2.681378, 7.469718], [1.142973, 6.173606, 7.503009], [2.4081, 4.448122, 6.318008], [2.363412, 8.030332, 6.267677], [1.149227, 6.170537, 5.064693], [1.144293, 2.646835, 5.134145], [2.406063, 6.653152, 14.476693], [4.871749, 10.188015, 14.24346], [3.638521, 8.494098, 15.602499], [2.401923, 4.400931, 15.419738], [4.8738, 10.309087, 16.723052], [3.638995, 6.218463, 16.560242], [2.405173, 4.546356, 17.870776], [2.406592, 8.040796, 17.678364], [4.85445, 2.95815, 0.682663], [4.854167, 6.451955, 0.489693], [3.619213, 4.780371, 1.80383], [2.383552, 0.690451, 1.635308], [4.856307, 6.600371, 2.937825], [3.618753, 2.503714, 2.749839], [2.386595, 0.805322, 4.117702], [4.855671, 4.353298, 3.884622], [-1.300436, 8.350054, 13.226692], [3.637032, 4.827157, 13.300507], [2.395025, 2.963205, 12.063294], [2.401604, 6.547789, 12.053329], [3.629933, 4.802141, 10.848042], [3.626406, 8.3275, 10.843062], [4.875514, 6.629281, 9.636594], [3.625386, 2.599252, 9.926514], [3.629202, 8.373835, 8.415696], [2.402691, 4.385488, 8.718185], [3.648211, 2.650326, 7.498122], [3.627919, 6.2125, 7.491499], [4.853088, 4.460352, 6.320056], [4.881346, 8.03161, 6.27058], [3.620656, 6.175527, 5.058288], [3.615384, 2.650401, 5.147914], [4.873588, 6.653571, 14.478957], [-0.067463, 10.190053, 14.244136], [-1.303007, 8.49329, 15.62288], [4.874649, 4.401348, 15.418728], [-0.066714, 10.310309, 16.723962], [-1.303806, 6.21882, 16.557935], [4.875496, 4.547983, 17.869665], [4.871593, 8.040749, 17.677953], [-0.088903, 2.961471, 0.679414], [-0.088468, 6.450405, 0.487202], [6.090548, 4.779603, 1.802584], [4.854641, 0.691162, 1.632454], [-0.086487, 6.601189, 2.93494], [6.091482, 2.502223, 2.749218], [4.854387, 0.809603, 4.115392], [-0.087709, 4.351298, 3.877054], [1.170781, 8.349694, 13.224349], [6.108478, 4.827353, 13.299236], [4.872218, 2.975456, 12.086113], [4.867583, 6.54782, 12.056147], [6.099975, 4.817934, 10.839217], [-1.297168, 8.325465, 10.90088], [-0.078774, 6.606086, 9.645489], [6.107235, 2.606831, 9.931163], [-1.291184, 8.410553, 8.467719], [4.864504, 4.411079, 8.728841], [6.097475, 2.65829, 7.497851], [6.11561, 6.185774, 7.50523], [-0.091333, 4.427938, 6.301917], [-0.083397, 8.053342, 6.298611], [6.092155, 6.172988, 5.067337], [6.084456, 2.649348, 5.14568]]}}, {"cell": "(10-13) twin boundary with one P", "site": "interstitial, with like sites only 2.47 Å apart, 9 neighbours at 2.10–2.56 Å and the next at 3.44", "energy_from_the_grain_eV": 0.38, "dft_version": "0.2.0", "k_mesh": [5, 4, 2], "energy_eV": -493383.33915494004, "stress_GPa": [[-2.179, -0.0427, 0.0423], [-0.0427, -2.9781, 0.5309], [0.0423, 0.5309, -3.4805]], "total_site_moment_bohr_magnetons": 180.37, "start_made_by": "relaxation in the learned potential PET-OMat", "start_angstrom": {"symbols": ["Co", "Co", "Co", "Co", "Co", "Co", "Co", "Co", "Co", "Co", "Co", "Co", "Co", "Co", "Co", "Co", "Co", "Co", "Co", "Co", "Co", "Co", "Co", "Co", "Co", "Co", "Co", "Co", "Co", "Co", "Co", "Co", "Co", "Co", "Co", "Co", "Co", "Co", "Co", "Co", "Co", "Co", "Co", "Co", "Co", "Co", "Co", "Co", "Co", "Co", "Co", "Co", "Co", "Co", "Co", "Co", "Co", "Co", "Co", "Co", "Co", "Co", "Co", "Co", "Co", "Co", "Co", "Co", "Co", "Co", "Co", "Co", "Co", "Co", "Co", "Co", "Co", "Co", "Co", "Co", "Co", "Co", "Co", "Co", "Co", "Co", "Co", "Co", "Co", "Co", "Co", "Co", "Co", "Co", "Co", "Co", "P"], "cell": [[7.4136, 0.0, 0.0], [-1.2356, 7.573413, 0.0], [-1.215007, 3.408036, 18.323157]], "positions": [[-0.093809, 6.627597, 14.546779], [2.400809, 10.197808, 14.254025], [1.165052, 8.513419, 15.66344], [-0.068821, 4.40025, 15.456727], [2.401303, 10.314389, 16.735452], [1.166937, 6.216568, 16.590492], [-0.066905, 4.543393, 17.893752], [-0.072712, 8.035391, 17.696432], [2.382982, 2.955502, 0.694444], [2.38331, 6.444925, 0.495511], [1.149215, 4.773842, 1.805906], [-0.08846, 0.680123, 1.640368], [2.385005, 6.588976, 2.936796], [1.149227, 2.490758, 2.745676], [-0.08629, 0.795753, 4.106606], [2.383663, 4.333667, 3.875976], [3.770335, 8.281497, 13.340941], [1.148692, 4.900595, 13.332532], [-0.068608, 2.975008, 12.07072], [-0.089214, 6.563039, 12.060284], [1.145238, 4.876191, 10.81696], [1.025134, 8.245806, 10.739061], [2.393013, 6.600552, 9.586887], [1.145109, 2.620859, 9.886699], [1.157237, 8.408783, 8.409517], [-0.073944, 4.370839, 8.684375], [1.16123, 2.66228, 7.462513], [1.157609, 6.177941, 7.479665], [2.388678, 4.438135, 6.287481], [2.390119, 8.019715, 6.262697], [1.15052, 6.157057, 5.045298], [1.145797, 2.628921, 5.139423], [2.40056, 6.653828, 14.529286], [4.885698, 10.216181, 14.270669], [3.639406, 8.510888, 15.662583], [2.403236, 4.40311, 15.432603], [4.876629, 10.308012, 16.746838], [3.639662, 6.213968, 16.587151], [2.40317, 4.54404, 17.88461], [2.40311, 8.031107, 17.704554], [4.85549, 2.954795, 0.692899], [4.852468, 6.443736, 0.495607], [3.619069, 4.773517, 1.80815], [2.384971, 0.681081, 1.639692], [4.855202, 6.589234, 2.935315], [3.619811, 2.491395, 2.745544], [2.384248, 0.795541, 4.107024], [4.854477, 4.33332, 3.874113], [-1.307052, 8.371345, 13.210485], [3.632542, 4.893352, 13.329315], [2.301268, 3.187323, 12.078385], [2.394768, 6.598439, 12.058966], [3.628905, 4.868329, 10.819146], [3.759574, 8.236444, 10.740052], [4.894479, 6.565438, 9.578191], [3.630689, 2.590028, 9.887658], [3.631684, 8.407173, 8.409774], [2.397697, 4.374209, 8.70627], [3.630565, 2.667803, 7.467403], [3.630095, 6.1749, 7.48356], [4.861435, 4.435906, 6.284723], [4.862853, 8.022904, 6.271367], [3.623055, 6.155791, 5.046964], [3.617233, 2.627308, 5.142239], [4.899426, 6.615842, 14.53793], [-0.084154, 10.22825, 14.267364], [-1.304679, 8.502133, 15.626971], [4.871332, 4.38952, 15.43938], [-0.069666, 10.310312, 16.744645], [-1.3057, 6.214568, 16.604165], [4.874944, 4.541126, 17.88799], [4.877605, 8.034848, 17.696103], [-0.087946, 2.954411, 0.700146], [-0.088355, 6.444846, 0.499073], [6.089693, 4.773996, 1.805486], [4.853921, 0.681015, 1.637549], [-0.085761, 6.58954, 2.935785], [6.089822, 2.490998, 2.744495], [4.8564, 0.794535, 4.106278], [-0.087386, 4.333387, 3.871022], [1.030793, 8.289698, 13.344445], [6.13218, 4.86615, 13.339044], [4.966608, 3.178968, 12.079121], [4.887999, 6.541605, 12.059008], [6.127022, 4.84206, 10.810756], [-1.315642, 8.336113, 10.879482], [-0.103956, 6.577874, 9.571285], [6.115872, 2.60855, 9.881379], [-1.312333, 8.404276, 8.447986], [4.866781, 4.359844, 8.699695], [6.106826, 2.659143, 7.458123], [6.09928, 6.181282, 7.466155], [-0.081921, 4.437957, 6.278535], [-0.084141, 8.024047, 6.272058], [6.092932, 6.155857, 5.039293], [6.088182, 2.628604, 5.136356], [2.395647, 9.128908, 12.03926]]}, "relaxed_by_dft_angstrom": {"symbols": ["Co", "Co", "Co", "Co", "Co", "Co", "Co", "Co", "Co", "Co", "Co", "Co", "Co", "Co", "Co", "Co", "Co", "Co", "Co", "Co", "Co", "Co", "Co", "Co", "Co", "Co", "Co", "Co", "Co", "Co", "Co", "Co", "Co", "Co", "Co", "Co", "Co", "Co", "Co", "Co", "Co", "Co", "Co", "Co", "Co", "Co", "Co", "Co", "Co", "Co", "Co", "Co", "Co", "Co", "Co", "Co", "Co", "Co", "Co", "Co", "Co", "Co", "Co", "Co", "Co", "Co", "Co", "Co", "Co", "Co", "Co", "Co", "Co", "Co", "Co", "Co", "Co", "Co", "Co", "Co", "Co", "Co", "Co", "Co", "Co", "Co", "Co", "Co", "Co", "Co", "Co", "Co", "Co", "Co", "Co", "Co", "P"], "cell": [[7.4136, 0.0, 0.0], [-1.2356, 7.573413, 0.0], [-1.215007, 3.408036, 18.323157]], "positions": [[-0.094807, 6.62612, 14.559158], [2.4002, 10.173319, 14.24608], [1.170551, 8.509824, 15.67964], [-0.069562, 4.397673, 15.446197], [2.39994, 10.329235, 16.721712], [1.162965, 6.218741, 16.587253], [-0.067785, 4.540424, 17.892627], [-0.076186, 8.036413, 17.701211], [2.382704, 2.957375, 0.69316], [2.384139, 6.447831, 0.491399], [1.150524, 4.777714, 1.805298], [-0.089826, 0.68038, 1.639603], [2.384363, 6.592804, 2.935121], [1.14865, 2.492673, 2.747801], [-0.087097, 0.801347, 4.101437], [2.382126, 4.338399, 3.878359], [3.767917, 8.248337, 13.355875], [1.139927, 4.878577, 13.324298], [-0.068562, 2.942969, 12.073766], [-0.091913, 6.554829, 12.058403], [1.137757, 4.85782, 10.82175], [1.027372, 8.223552, 10.720834], [2.394761, 6.601415, 9.589398], [1.150215, 2.615389, 9.885678], [1.164275, 8.409223, 8.386299], [-0.070419, 4.375535, 8.694273], [1.164434, 2.668804, 7.462412], [1.156613, 6.186445, 7.480494], [2.388749, 4.444406, 6.290957], [2.390696, 8.030125, 6.256662], [1.149749, 6.165623, 5.050704], [1.143686, 2.638383, 5.135778], [2.399031, 6.653351, 14.523022], [4.880597, 10.204088, 14.274793], [3.634892, 8.505555, 15.677147], [2.402665, 4.406864, 15.425046], [4.877026, 10.30983, 16.747791], [3.641185, 6.214943, 16.58223], [2.402991, 4.545152, 17.884167], [2.402473, 8.026703, 17.71427], [4.854367, 2.957214, 0.69016], [4.849772, 6.444544, 0.490685], [3.618412, 4.774754, 1.81461], [2.384305, 0.68347, 1.636973], [4.854894, 6.593113, 2.933572], [3.619591, 2.494334, 2.749703], [2.38345, 0.801994, 4.10241], [4.853057, 4.336837, 3.877778], [-1.310585, 8.367479, 13.20428], [3.633166, 4.87002, 13.335555], [2.306539, 3.217404, 12.083586], [2.392589, 6.592954, 12.054063], [3.631537, 4.846072, 10.813078], [3.762365, 8.215397, 10.72334], [4.899827, 6.571442, 9.577664], [3.632346, 2.573942, 9.892102], [3.630451, 8.405682, 8.388361], [2.40001, 4.38582, 8.713368], [3.633586, 2.68739, 7.478549], [3.634719, 6.182477, 7.484299], [4.864147, 4.440192, 6.28789], [4.867208, 8.030405, 6.267306], [3.621122, 6.164799, 5.051527], [3.614419, 2.63739, 5.142288], [4.900994, 6.616615, 14.543431], [-0.079281, 10.216636, 14.270214], [-1.304917, 8.498663, 15.630473], [4.869708, 4.390851, 15.433831], [-0.070836, 10.312814, 16.741649], [-1.307254, 6.212678, 16.611586], [4.873681, 4.539614, 17.889514], [4.879707, 8.033078, 17.70149], [-0.08816, 2.954921, 0.700974], [-0.08863, 6.445714, 0.501362], [6.087694, 4.778878, 1.805786], [4.853161, 0.684879, 1.637387], [-0.085733, 6.591658, 2.938569], [6.089476, 2.493264, 2.747572], [4.855679, 0.800057, 4.102302], [-0.088184, 4.337804, 3.870427], [1.025906, 8.257214, 13.360592], [6.137997, 4.854056, 13.326543], [4.966575, 3.203909, 12.085539], [4.884738, 6.523718, 12.057034], [6.135778, 4.830867, 10.819565], [-1.313537, 8.343333, 10.89419], [-0.102712, 6.582152, 9.562445], [6.113861, 2.603014, 9.878879], [-1.30951, 8.411801, 8.445909], [4.865255, 4.371235, 8.706081], [6.109798, 2.666248, 7.460073], [6.100711, 6.195625, 7.461732], [-0.082387, 4.441053, 6.279926], [-0.086326, 8.033452, 6.266425], [6.09169, 6.162372, 5.043021], [6.087589, 2.634597, 5.134537], [2.395232, 9.154201, 12.036622]]}}, {"cell": "clean Σ7(0001) twist boundary", "dft_version": "0.2.0", "k_mesh": [5, 5, 2], "energy_eV": -431046.17620130535, "stress_GPa": [[-1.3442, -0.006, 0.0108], [-0.006, -1.329, -0.0313], [0.0108, -0.0313, -3.2466]], "total_site_moment_bohr_magnetons": 160.09, "start_made_by": "relaxation in the learned potential PET-OMat", "start_angstrom": {"symbols": ["Co", "Co", "Co", "Co", "Co", "Co", "Co", "Co", "Co", "Co", "Co", "Co", "Co", "Co", "Co", "Co", "Co", "Co", "Co", "Co", "Co", "Co", "Co", "Co", "Co", "Co", "Co", "Co", "Co", "Co", "Co", "Co", "Co", "Co", "Co", "Co", "Co", "Co", "Co", "Co", "Co", "Co", "Co", "Co", "Co", "Co", "Co", "Co", "Co", "Co", "Co", "Co", "Co", "Co", "Co", "Co", "Co", "Co", "Co", "Co", "Co", "Co", "Co", "Co", "Co", "Co", "Co", "Co", "Co", "Co", "Co", "Co", "Co", "Co", "Co", "Co", "Co", "Co", "Co", "Co", "Co", "Co", "Co", "Co"], "cell": [[6.178, 2.140122, 0.0], [1.2356, 6.420366, 0.0], [1.2356, -3.56687, 24.167073]], "positions": [[3.109958, 3.232717, 21.205928], [8.099019, 4.728176, 19.216501], [3.102737, -1.06841, 21.168282], [1.842533, -1.735277, 19.167559], [4.30839, 1.082923, 21.205928], [3.066512, 0.329176, 19.167559], [5.570951, 3.195693, 21.205928], [4.329766, 2.503778, 19.193029], [5.565366, -1.063092, 21.180393], [5.607125, 4.547676, 19.216501], [6.792076, 1.072266, 21.168282], [5.461155, 0.375604, 19.216501], [8.036886, 3.227232, 21.168282], [6.844653, 2.497068, 19.167559], [0.62075, 0.366037, 1.018913], [8.038783, 4.641519, 23.182431], [1.853599, 2.504658, 1.017459], [1.856845, -1.771724, 23.183884], [3.093213, 4.64079, 1.018913], [3.09092, 0.359794, 23.183884], [4.332936, 6.784751, 1.018913], [4.329766, 2.503778, 23.198662], [4.329766, 2.503778, 1.002681], [4.326596, -1.777195, 23.182431], [5.568612, 4.647761, 1.017459], [5.56632, 0.366766, 23.182431], [6.802687, 6.77928, 1.017459], [6.805933, 2.502897, 23.183884], [0.560513, 0.27938, 4.984842], [5.549575, 1.774838, 2.995415], [1.814879, 2.510487, 5.033784], [0.622646, 1.780323, 3.033061], [3.198378, 4.631952, 4.984842], [1.867456, 3.935289, 3.033061], [3.052408, 0.459879, 4.984842], [3.094166, 6.070648, 3.02095], [4.329766, 2.503778, 5.008314], [3.088582, 1.811862, 2.995415], [5.593021, 4.678379, 5.033784], [4.351142, 3.924633, 2.995415], [6.816999, 6.742833, 5.033784], [5.556796, 6.075965, 3.033061], [1.35106, -1.677017, 15.078952], [6.196111, 0.234161, 17.068379], [4.862754, 3.838095, 15.116598], [3.460077, 3.582513, 17.117321], [7.140845, 2.893567, 15.078952], [5.698824, 2.717583, 17.117321], [3.261794, -0.125582, 15.078952], [1.858566, -0.349718, 17.091851], [6.800966, 5.357274, 15.104486], [4.126539, -1.165478, 17.068379], [2.90772, 2.2982, 15.116598], [7.609048, 4.162406, 17.068379], [5.218825, 1.375039, 15.116598], [3.830398, 1.211237, 17.117321], [2.564355, 4.742569, 11.098894], [6.095178, 0.264987, 13.102449], [4.855951, 3.824851, 11.100347], [3.448776, 3.620003, 13.100996], [7.151322, 2.913273, 11.098894], [5.736941, 2.708625, 13.100996], [3.273622, -0.144509, 11.098894], [1.858566, -0.349718, 13.086218], [6.800966, 5.357274, 11.115126], [5.38591, 5.152064, 13.102449], [2.922591, 2.298931, 11.100347], [1.508211, 2.094282, 13.102449], [5.210756, 1.387552, 11.100347], [3.803581, 1.182705, 13.100996], [2.463421, 4.773394, 7.132964], [7.308473, 6.684573, 9.122391], [4.829134, 3.796319, 7.084023], [3.440708, 3.632517, 9.084745], [1.050484, 0.84515, 7.132964], [5.751812, 2.709356, 9.084745], [4.532993, 6.173033, 7.132964], [1.858566, -0.349718, 9.096857], [6.800966, 5.357274, 7.109492], [5.397738, 5.133138, 9.122391], [2.960709, 2.289972, 7.084023], [1.518688, 2.113989, 9.122391], [5.199456, 1.425042, 7.084023], [3.796779, 1.169461, 9.084745]]}, "relaxed_by_dft_angstrom": {"symbols": ["Co", "Co", "Co", "Co", "Co", "Co", "Co", "Co", "Co", "Co", "Co", "Co", "Co", "Co", "Co", "Co", "Co", "Co", "Co", "Co", "Co", "Co", "Co", "Co", "Co", "Co", "Co", "Co", "Co", "Co", "Co", "Co", "Co", "Co", "Co", "Co", "Co", "Co", "Co", "Co", "Co", "Co", "Co", "Co", "Co", "Co", "Co", "Co", "Co", "Co", "Co", "Co", "Co", "Co", "Co", "Co", "Co", "Co", "Co", "Co", "Co", "Co", "Co", "Co", "Co", "Co", "Co", "Co", "Co", "Co", "Co", "Co", "Co", "Co", "Co", "Co", "Co", "Co", "Co", "Co", "Co", "Co", "Co", "Co"], "cell": [[6.178, 2.140122, 0.0], [1.2356, 6.420366, 0.0], [1.2356, -3.56687, 24.167073]], "positions": [[3.113488, 3.237392, 21.178122], [8.104955, 4.732617, 19.207993], [3.109112, -1.064983, 21.14821], [1.845696, -1.74068, 19.164713], [4.302576, 1.083643, 21.178122], [3.06961, 0.334617, 19.164713], [5.573234, 3.190298, 21.178122], [4.329766, 2.503778, 19.206269], [5.565366, -1.063092, 21.175832], [5.608003, 4.540315, 19.207993], [6.791856, 1.065032, 21.14821], [5.454341, 0.378523, 19.207993], [8.030731, 3.231041, 21.14821], [6.838393, 2.497031, 19.164713], [0.619379, 0.366729, 1.002921], [8.040153, 4.640826, 23.198422], [1.853692, 2.502887, 0.995248], [1.855358, -1.77269, 23.206095], [3.093298, 4.639257, 1.002921], [3.0925, 0.358989, 23.206095], [4.334221, 6.785591, 1.002921], [4.329766, 2.503778, 23.218346], [4.329766, 2.503778, 0.982997], [4.325311, -1.778036, 23.198422], [5.567032, 4.648567, 0.995248], [5.566234, 0.368299, 23.198422], [6.804175, 6.780246, 0.995248], [6.805841, 2.504668, 23.206095], [0.554578, 0.274939, 4.99335], [5.546044, 1.770163, 3.023222], [1.821139, 2.510525, 5.03663], [0.628802, 1.776515, 3.053133], [3.205192, 4.629032, 4.99335], [1.867677, 3.942524, 3.053133], [3.051529, 0.467241, 4.99335], [3.094166, 6.070648, 3.025511], [4.329766, 2.503778, 4.995074], [3.086298, 1.817257, 3.023222], [5.589923, 4.672939, 5.03663], [4.356956, 3.923913, 3.023222], [6.813837, 6.748235, 5.03663], [5.55042, 6.072539, 3.053133], [1.356725, -1.678507, 15.106758], [6.203522, 0.234343, 17.076887], [4.869883, 3.839346, 15.13667], [3.459219, 3.588715, 17.120167], [7.136722, 2.889405, 15.106758], [5.704623, 2.715225, 17.120167], [3.260251, -0.119931, 15.106758], [1.858566, -0.349718, 17.078611], [6.800966, 5.357274, 15.109048], [4.122676, -1.15915, 17.076887], [2.903072, 2.303748, 15.13667], [7.6055, 4.155896, 17.076887], [5.216344, 1.368239, 15.13667], [3.825457, 1.207394, 17.120167], [2.563706, 4.741177, 11.114885], [6.095826, 0.266379, 13.086458], [4.854928, 3.8263, 11.122559], [3.44701, 3.619842, 13.078785], [7.15044, 2.914531, 11.114885], [5.737685, 2.710235, 13.078785], [3.275152, -0.144374, 11.114885], [1.858566, -0.349718, 13.066533], [6.800966, 5.357274, 11.13481], [5.384381, 5.15193, 13.086458], [2.921848, 2.29732, 11.122559], [1.509092, 2.093025, 13.086458], [5.212523, 1.387713, 11.122559], [3.804604, 1.181256, 13.078785], [2.45601, 4.773212, 7.124457], [7.302807, 6.686062, 9.094585], [4.834076, 3.800162, 7.081176], [3.443188, 3.639317, 9.064674], [1.054032, 0.851659, 7.124457], [5.756461, 2.703808, 9.064674], [4.536856, 6.166706, 7.124457], [1.858566, -0.349718, 9.092295], [6.800966, 5.357274, 7.122733], [5.399281, 5.127486, 9.094585], [2.95491, 2.292331, 7.081176], [1.52281, 2.118151, 9.094585], [5.200313, 1.418841, 7.081176], [3.78965, 1.168209, 9.064674]]}}, {"cell": "Σ7(0001) twist boundary with one P", "site": "in place of one Co, 0.5 Å from site 1, with like sites only 2.26 Å apart, 10 neighbours at 2.18–2.52 Å and the next at 3.24", "energy_from_the_grain_eV": -0.374, "dft_version": "0.2.0", "k_mesh": [5, 5, 2], "energy_eV": -426674.687566391, "stress_GPa": [[-1.0732, -0.0053, 0.0156], [-0.0053, -1.0572, 0.011], [0.0156, 0.011, -3.1019]], "total_site_moment_bohr_magnetons": 157.19, "start_made_by": "relaxation in the learned potential PET-OMat", "start_angstrom": {"symbols": ["Co", "Co", "Co", "Co", "Co", "Co", "Co", "Co", "Co", "Co", "Co", "Co", "Co", "Co", "Co", "Co", "Co", "Co", "Co", "Co", "Co", "Co", "Co", "Co", "Co", "Co", "Co", "Co", "P", "Co", "Co", "Co", "Co", "Co", "Co", "Co", "Co", "Co", "Co", "Co", "Co", "Co", "Co", "Co", "Co", "Co", "Co", "Co", "Co", "Co", "Co", "Co", "Co", "Co", "Co", "Co", "Co", "Co", "Co", "Co", "Co", "Co", "Co", "Co", "Co", "Co", "Co", "Co", "Co", "Co", "Co", "Co", "Co", "Co", "Co", "Co", "Co", "Co", "Co", "Co", "Co", "Co", "Co", "Co"], "cell": [[6.178, 2.140122, 0.0], [1.2356, 6.420366, 0.0], [1.2356, -3.56687, 24.167073]], "positions": [[3.276504, 3.426429, 21.186456], [8.237602, 4.888684, 19.177013], [3.291982, -0.874686, 21.177126], [2.063344, -1.609245, 19.182677], [4.479449, 1.281227, 21.169392], [3.207847, 0.493556, 19.222742], [5.740545, 3.402812, 21.158745], [4.469477, 2.704621, 19.198762], [5.754852, -0.837738, 21.19264], [5.848573, 4.822132, 19.217078], [6.994242, 1.276052, 21.166479], [5.702061, 0.670334, 19.217078], [8.20044, 3.437457, 21.166479], [6.97351, 2.70834, 19.172305], [0.800402, 0.568951, 1.011351], [8.21713, 4.844345, 23.21614], [2.041668, 2.709372, 0.997128], [2.032694, -1.571431, 23.222359], [3.27335, 4.841951, 1.003347], [3.270637, 0.565978, 23.211208], [4.523134, 6.996154, 1.012146], [4.51138, 2.710448, 23.219832], [4.504082, 2.710639, 0.999655], [4.510524, -1.575357, 23.204989], [5.730163, 4.85746, 1.005927], [5.744767, 0.573921, 23.204989], [6.980415, 6.97475, 1.005927], [6.97968, 2.710151, 23.212944], [0.795838, 0.563817, 4.657866], [5.707468, 1.962991, 3.014909], [2.003173, 2.739195, 5.064078], [0.80084, 2.033599, 3.007175], [3.32667, 4.865239, 5.069743], [2.053691, 4.144677, 3.051881], [3.277636, 0.61592, 5.078837], [3.313239, 6.260191, 2.991661], [4.502155, 2.657953, 5.047994], [3.26064, 2.013186, 3.059615], [5.703407, 4.827709, 5.073172], [4.508342, 4.119313, 3.059615], [7.008736, 6.969077, 5.073172], [5.737796, 6.271824, 3.092186], [1.172731, -1.871651, 15.14253], [5.961865, -0.040959, 17.084551], [4.692525, 3.612491, 15.134797], [3.272119, 3.427959, 17.128786], [6.975651, 2.704219, 15.120961], [5.607712, 2.484205, 17.120375], [3.093237, -0.31973, 15.131895], [1.682801, -0.514097, 17.104291], [6.607185, 5.141004, 15.108648], [3.871816, -1.442943, 17.084551], [2.726213, 2.10937, 15.134797], [7.473059, 4.006041, 17.12604], [5.056874, 1.162597, 15.124162], [3.690642, 1.051225, 17.078886], [2.39617, 4.547993, 11.123713], [5.924471, 0.056043, 13.09312], [4.686584, 3.618161, 11.129933], [3.271208, 3.421594, 13.08627], [6.978891, 2.709638, 11.121562], [5.569866, 2.508592, 13.084566], [3.090822, -0.35286, 11.129973], [1.681515, -0.552703, 13.087092], [6.633844, 5.150057, 11.133666], [5.208023, 4.949592, 13.09312], [2.733752, 2.097558, 11.129933], [1.333565, 1.889361, 13.090785], [5.03995, 1.18812, 11.136193], [3.628968, 0.979196, 13.086901], [2.334896, 4.496992, 7.137953], [7.14282, 6.491069, 9.117611], [4.674592, 3.693868, 7.143617], [3.275454, 3.428556, 9.099434], [0.805322, 0.574769, 6.802304], [5.593095, 2.509403, 9.0465], [4.348001, 6.002715, 7.149726], [1.664952, -0.539953, 9.062013], [6.674734, 5.195889, 7.171475], [5.229175, 4.946264, 9.117611], [2.801167, 2.080429, 7.143617], [1.334046, 1.874062, 9.038766], [4.978902, 1.194251, 7.15539], [3.613673, 0.962638, 9.125345]]}, "relaxed_by_dft_angstrom": {"symbols": ["Co", "Co", "Co", "Co", "Co", "Co", "Co", "Co", "Co", "Co", "Co", "Co", "Co", "Co", "Co", "Co", "Co", "Co", "Co", "Co", "Co", "Co", "Co", "Co", "Co", "Co", "Co", "Co", "P", "Co", "Co", "Co", "Co", "Co", "Co", "Co", "Co", "Co", "Co", "Co", "Co", "Co", "Co", "Co", "Co", "Co", "Co", "Co", "Co", "Co", "Co", "Co", "Co", "Co", "Co", "Co", "Co", "Co", "Co", "Co", "Co", "Co", "Co", "Co", "Co", "Co", "Co", "Co", "Co", "Co", "Co", "Co", "Co", "Co", "Co", "Co", "Co", "Co", "Co", "Co", "Co", "Co", "Co", "Co"], "cell": [[6.178, 2.140122, 0.0], [1.2356, 6.420366, 0.0], [1.2356, -3.56687, 24.167073]], "positions": [[3.271427, 3.420427, 21.181902], [8.239799, 4.883854, 19.177243], [3.28746, -0.878509, 21.187253], [2.054192, -1.614343, 19.174392], [4.48363, 1.275, 21.18873], [3.206425, 0.482477, 19.219518], [5.730983, 3.400609, 21.170656], [4.461358, 2.709039, 19.178588], [5.749804, -0.838984, 21.187555], [5.847102, 4.82969, 19.218764], [7.000299, 1.278629, 21.169526], [5.702087, 0.664193, 19.221491], [8.203472, 3.438877, 21.16973], [6.979092, 2.705634, 19.191857], [0.800746, 0.566645, 1.02454], [8.214002, 4.837603, 23.222102], [2.044033, 2.709214, 1.002043], [2.028485, -1.56926, 23.22262], [3.270223, 4.838883, 1.002012], [3.268764, 0.5661, 23.199528], [4.524742, 6.994451, 1.015619], [4.514662, 2.710828, 23.222526], [4.50089, 2.712169, 1.001243], [4.50816, -1.576136, 23.199251], [5.727993, 4.857861, 1.015531], [5.74404, 0.568651, 23.199206], [6.97637, 6.968005, 1.015183], [6.978208, 2.706282, 23.203399], [0.796138, 0.565195, 4.631672], [5.70194, 1.969984, 2.968691], [1.997081, 2.739442, 5.070774], [0.800794, 2.040884, 2.972577], [3.319423, 4.868325, 5.069972], [2.058397, 4.146574, 3.061981], [3.263246, 0.612597, 5.08092], [3.312814, 6.251633, 2.972923], [4.502014, 2.658942, 5.069543], [3.250291, 2.006782, 3.062513], [5.712126, 4.816663, 5.079833], [4.507579, 4.109333, 3.062383], [7.023268, 6.976727, 5.078629], [5.743398, 6.274017, 3.120739], [1.173459, -1.862209, 15.13187], [5.953394, -0.039488, 17.082027], [4.690175, 3.606901, 15.132962], [3.275324, 3.423132, 17.110525], [6.980673, 2.710508, 15.128893], [5.609993, 2.495442, 17.127854], [3.099715, -0.320395, 15.11416], [1.676535, -0.508207, 17.123715], [6.606028, 5.145276, 15.114795], [3.878515, -1.441962, 17.079367], [2.72561, 2.107038, 15.132861], [7.479047, 4.005341, 17.12463], [5.061609, 1.167383, 15.115896], [3.70013, 1.054186, 17.081904], [2.400306, 4.551223, 11.1253], [5.923905, 0.054074, 13.08975], [4.68824, 3.615982, 11.125312], [3.274235, 3.423599, 13.081198], [6.980792, 2.710034, 11.12381], [5.572507, 2.511265, 13.089687], [3.093585, -0.349781, 11.126915], [1.679742, -0.550102, 13.089731], [6.632524, 5.153113, 11.12666], [5.20901, 4.953659, 13.089917], [2.734215, 2.102368, 11.125197], [1.335098, 1.889334, 13.089783], [5.03941, 1.186429, 11.126445], [3.63241, 0.983058, 13.08957], [2.345293, 4.494582, 7.146371], [7.149802, 6.486206, 9.130523], [4.667009, 3.688853, 7.146561], [3.273741, 3.422601, 9.099255], [0.803799, 0.569085, 6.814417], [5.597143, 2.515037, 9.040193], [4.351042, 6.015419, 7.161529], [1.662825, -0.531413, 9.041526], [6.666316, 5.198984, 7.160757], [5.223834, 4.954635, 9.131101], [2.807917, 2.081922, 7.147162], [1.325495, 1.864575, 9.041138], [4.980466, 1.192345, 7.160753], [3.625143, 0.968001, 9.131103]]}}, {"cell": "Σ7(0001) twist boundary with one P", "site": "in place of one Co, with the grains slid, 12 neighbours at 2.39–2.57 Å and the next at 3.44", "energy_from_the_grain_eV": 0.044, "dft_version": "0.2.0", "k_mesh": [5, 5, 2], "energy_eV": -426674.26986489666, "stress_GPa": [[-1.252, 0.0555, -0.0863], [0.0555, -1.1562, 0.0546], [-0.0863, 0.0546, -2.9486]], "total_site_moment_bohr_magnetons": 157.56, "start_made_by": "relaxation in the learned potential PET-OMat", "start_angstrom": {"symbols": ["Co", "Co", "Co", "Co", "Co", "Co", "Co", "Co", "Co", "Co", "Co", "Co", "Co", "Co", "Co", "Co", "Co", "Co", "Co", "Co", "Co", "Co", "Co", "Co", "Co", "Co", "Co", "Co", "Co", "Co", "Co", "Co", "Co", "Co", "Co", "Co", "Co", "Co", "Co", "Co", "Co", "Co", "Co", "Co", "P", "Co", "Co", "Co", "Co", "Co", "Co", "Co", "Co", "Co", "Co", "Co", "Co", "Co", "Co", "Co", "Co", "Co", "Co", "Co", "Co", "Co", "Co", "Co", "Co", "Co", "Co", "Co", "Co", "Co", "Co", "Co", "Co", "Co", "Co", "Co", "Co", "Co", "Co", "Co"], "cell": [[6.178, 2.140122, 0.0], [1.2356, 6.420366, 0.0], [1.2356, -3.56687, 24.167073]], "positions": [[2.662518, 3.053217, 21.146308], [7.512028, 4.481958, 19.230218], [2.674974, -1.222201, 21.152137], [1.477423, -1.957217, 19.152294], [3.914805, 0.928624, 21.183332], [2.745074, 0.269457, 19.226195], [5.15767, 3.034337, 21.141511], [3.884064, 2.384415, 19.19164], [5.119633, -1.219227, 21.208866], [5.117432, 4.425854, 19.174783], [6.382934, 0.888468, 21.177372], [5.132693, 0.20208, 19.180942], [7.604424, 3.047167, 21.158422], [6.41307, 2.25137, 19.161722], [0.197006, 0.203502, 1.005269], [7.612344, 4.477848, 23.20118], [1.43267, 2.33221, 0.999631], [1.432922, -1.94305, 23.208783], [2.664637, 4.47944, 1.00706], [2.671821, 0.193962, 23.207691], [3.898636, 6.620773, 1.006531], [3.901624, 2.343579, 23.207207], [3.901274, 2.335864, 1.003185], [3.89834, -1.948233, 23.203086], [5.139564, 4.480699, 1.002361], [5.140879, 0.200737, 23.21708], [6.375087, 6.620151, 0.985224], [6.371645, 2.33768, 23.207952], [0.213876, 0.228306, 5.051469], [5.153446, 1.61596, 3.029102], [1.449037, 2.301446, 5.044994], [0.191824, 1.62645, 3.059443], [2.611375, 4.388488, 5.000702], [1.413085, 3.757877, 3.021413], [2.614739, 0.213363, 5.047527], [2.66369, 5.89468, 3.0432], [4.001032, 2.324278, 4.980681], [2.670532, 1.636181, 3.066758], [5.091053, 4.570674, 4.99107], [3.906722, 3.764426, 3.05443], [6.366678, 6.62696, 5.018277], [5.123777, 5.924799, 3.021161], [1.744657, -1.522966, 15.117871], [6.488376, 0.46918, 17.130678], [5.277485, 4.03309, 15.070513], [3.876656, 3.828398, 17.10545], [7.6031, 3.095747, 15.131994], [6.123275, 3.013988, 17.024956], [3.675064, 0.008836, 15.159326], [2.176437, -0.209621, 17.073099], [7.243113, 5.525319, 15.137875], [4.606781, -1.023616, 17.172587], [3.380383, 2.455919, 15.109426], [8.219497, 4.413339, 17.097621], [5.646975, 1.531466, 15.133117], [4.22941, 1.303829, 17.128054], [2.995518, 4.902945, 11.12718], [6.524007, 0.423325, 13.091494], [5.295138, 3.992148, 11.129853], [3.879536, 3.78499, 13.06781], [7.584526, 3.07275, 11.14313], [6.171266, 2.871629, 13.088952], [3.713852, 0.0115, 11.128232], [2.283061, -0.183615, 13.08151], [7.229113, 5.523065, 11.134307], [5.823126, 5.313073, 13.093733], [3.351261, 2.458028, 11.132676], [1.951932, 2.26661, 13.087257], [5.647291, 1.542839, 11.139113], [4.230607, 1.318685, 13.082542], [3.063236, 4.980662, 7.133255], [7.76844, 6.844858, 9.069118], [5.327372, 3.88969, 7.139183], [3.884475, 3.792714, 9.083983], [1.418693, 0.936187, 7.110043], [6.190095, 2.841466, 9.110093], [4.991759, 6.417505, 7.08412], [2.307245, -0.172537, 9.129197], [7.227166, 5.555232, 7.104695], [5.82236, 5.297653, 9.063964], [3.249638, 2.491439, 7.137563], [1.923199, 2.262479, 9.10514], [5.618498, 1.502361, 7.092627], [4.221219, 1.345446, 9.07694]]}, "relaxed_by_dft_angstrom": {"symbols": ["Co", "Co", "Co", "Co", "Co", "Co", "Co", "Co", "Co", "Co", "Co", "Co", "Co", "Co", "Co", "Co", "Co", "Co", "Co", "Co", "Co", "Co", "Co", "Co", "Co", "Co", "Co", "Co", "Co", "Co", "Co", "Co", "Co", "Co", "Co", "Co", "Co", "Co", "Co", "Co", "Co", "Co", "Co", "Co", "P", "Co", "Co", "Co", "Co", "Co", "Co", "Co", "Co", "Co", "Co", "Co", "Co", "Co", "Co", "Co", "Co", "Co", "Co", "Co", "Co", "Co", "Co", "Co", "Co", "Co", "Co", "Co", "Co", "Co", "Co", "Co", "Co", "Co", "Co", "Co", "Co", "Co", "Co", "Co"], "cell": [[6.178, 2.140122, 0.0], [1.2356, 6.420366, 0.0], [1.2356, -3.56687, 24.167073]], "positions": [[2.661296, 3.041075, 21.157837], [7.498918, 4.473386, 19.23062], [2.661502, -1.226015, 21.157488], [1.468407, -1.957627, 19.138123], [3.924801, 0.933008, 21.18962], [2.753973, 0.268426, 19.226013], [5.164315, 3.039204, 21.152259], [3.889287, 2.379908, 19.16985], [5.117995, -1.21618, 21.193325], [5.120524, 4.443989, 19.193921], [6.392891, 0.887559, 21.176703], [5.146427, 0.203522, 19.203781], [7.616388, 3.044716, 21.178526], [6.427004, 2.241676, 19.168941], [0.197412, 0.202859, 1.001489], [7.611795, 4.48046, 23.195062], [1.434436, 2.33386, 1.002754], [1.435344, -1.942244, 23.208812], [2.663612, 4.481979, 1.008277], [2.674056, 0.193828, 23.198326], [3.898606, 6.618635, 1.002495], [3.900426, 2.343655, 23.207492], [3.901852, 2.33378, 1.007173], [3.900941, -1.946894, 23.205306], [5.143212, 4.481495, 1.012026], [5.141951, 0.198769, 23.220002], [6.375144, 6.619417, 0.989738], [6.370946, 2.336024, 23.201666], [0.215507, 0.22847, 5.048954], [5.162274, 1.621907, 3.027263], [1.439253, 2.307704, 5.043434], [0.180864, 1.627143, 3.055971], [2.599088, 4.38861, 4.999077], [1.409209, 3.748212, 3.025875], [2.622257, 0.208186, 5.039103], [2.669429, 5.892728, 3.055083], [4.008938, 2.325412, 5.002509], [2.673285, 1.638971, 3.055959], [5.093419, 4.585716, 4.99454], [3.900119, 3.766007, 3.026328], [6.370331, 6.624017, 5.00284], [5.128722, 5.934048, 3.024201], [1.741192, -1.527999, 15.111869], [6.484015, 0.462656, 17.113547], [5.282563, 4.033778, 15.06359], [3.891179, 3.821018, 17.093554], [7.597209, 3.096773, 15.114406], [6.122535, 3.024094, 17.059654], [3.670773, 0.011353, 15.147228], [2.166489, -0.208929, 17.098535], [7.223129, 5.52019, 15.146498], [4.605526, -1.03311, 17.171997], [3.378471, 2.449638, 15.11237], [8.231796, 4.429763, 17.097167], [5.653009, 1.552596, 15.128282], [4.231262, 1.308177, 17.123652], [2.99557, 4.899563, 11.12973], [6.52364, 0.421994, 13.097], [5.295851, 3.989265, 11.102232], [3.883966, 3.782987, 13.076536], [7.584892, 3.068291, 11.140671], [6.168957, 2.870812, 13.089314], [3.711029, 0.010626, 11.132087], [2.283322, -0.185473, 13.09005], [7.223519, 5.52338, 11.136324], [5.817708, 5.313085, 13.090013], [3.347358, 2.458739, 11.124929], [1.947824, 2.267775, 13.091609], [5.647109, 1.545109, 11.137994], [4.230327, 1.323805, 13.088377], [3.072012, 4.987395, 7.13157], [7.776577, 6.836415, 9.081659], [5.323245, 3.877888, 7.129875], [3.879937, 3.78435, 9.096037], [1.413441, 0.929916, 7.129798], [6.184971, 2.840852, 9.102279], [4.979681, 6.42372, 7.086016], [2.308488, -0.170608, 9.108812], [7.226925, 5.547821, 7.085815], [5.813292, 5.30071, 9.068939], [3.246336, 2.485815, 7.129668], [1.913195, 2.259208, 9.106757], [5.620282, 1.510296, 7.093983], [4.228135, 1.35025, 9.079306]]}}, {"cell": "Σ7(0001) twist boundary with one P", "site": "in place of one Co, 0.0 Å from site 6, with like sites only 2.42 Å apart, 12 neighbours at 2.46–2.48 Å and the next at 3.50", "energy_from_the_grain_eV": 0.052, "dft_version": "0.2.0", "k_mesh": [5, 5, 2], "energy_eV": -426674.2604497946, "stress_GPa": [[-1.2728, -0.0041, 0.0053], [-0.0041, -1.2569, -0.0072], [0.0053, -0.0072, -2.8009]], "total_site_moment_bohr_magnetons": 157.53, "start_made_by": "relaxation in the learned potential PET-OMat", "start_angstrom": {"symbols": ["Co", "Co", "Co", "Co", "Co", "Co", "Co", "Co", "Co", "Co", "Co", "Co", "Co", "Co", "Co", "Co", "Co", "Co", "Co", "Co", "Co", "P", "Co", "Co", "Co", "Co", "Co", "Co", "Co", "Co", "Co", "Co", "Co", "Co", "Co", "Co", "Co", "Co", "Co", "Co", "Co", "Co", "Co", "Co", "Co", "Co", "Co", "Co", "Co", "Co", "Co", "Co", "Co", "Co", "Co", "Co", "Co", "Co", "Co", "Co", "Co", "Co", "Co", "Co", "Co", "Co", "Co", "Co", "Co", "Co", "Co", "Co", "Co", "Co", "Co", "Co", "Co", "Co", "Co", "Co", "Co", "Co", "Co", "Co"], "cell": [[6.178, 2.140122, 0.0], [1.2356, 6.420366, 0.0], [1.2356, -3.56687, 24.167073]], "positions": [[3.119736, 3.235155, 21.186685], [8.10819, 4.735573, 19.223008], [3.114707, -1.051672, 21.148761], [1.851732, -1.742455, 19.176661], [4.305507, 1.089359, 21.186685], [3.072246, 0.339918, 19.176661], [5.570936, 3.189166, 21.186685], [4.33206, 2.50456, 19.213313], [5.56766, -1.06231, 21.181495], [5.611708, 4.539195, 19.223008], [6.803349, 1.05669, 21.148761], [5.454281, 0.379034, 19.223008], [8.020523, 3.228417, 21.148761], [6.836601, 2.49585, 19.176661], [0.626051, 0.364704, 1.004672], [8.029949, 4.64297, 23.203979], [1.859726, 2.516955, 1.006834], [1.872911, -1.758126, 23.211639], [3.095833, 4.645234, 1.004672], [3.075228, 0.366095, 23.211639], [4.331895, 6.783983, 1.004672], [4.33206, 2.50456, 23.229079], [4.33206, 2.50456, 0.989391], [4.335032, -1.767113, 23.203979], [5.578961, 4.639467, 1.006834], [5.573596, 0.357577, 23.203979], [6.793093, 6.777624, 1.006834], [6.81244, 2.485344, 23.211639], [0.556936, 0.275398, 4.998147], [5.552014, 1.775612, 3.020558], [1.823407, 2.510831, 5.035319], [0.630382, 1.774225, 3.051709], [3.207734, 4.630032, 4.998147], [1.872988, 3.944223, 3.051709], [3.05351, 0.468129, 4.998147], [3.09646, 6.07143, 3.029194], [4.33206, 2.50456, 4.993732], [3.090796, 1.812522, 3.020558], [5.591818, 4.673981, 5.035319], [4.353369, 3.925545, 3.020558], [6.816556, 6.749232, 5.035319], [5.550411, 6.075475, 3.051709], [1.358446, -1.677594, 15.11503], [6.205397, 0.235847, 17.09019], [4.872344, 3.840471, 15.145033], [3.460882, 3.589482, 17.127222], [7.139416, 2.890618, 15.11503], [5.707219, 2.716561, 17.127222], [3.262718, -0.119711, 15.11503], [1.86086, -0.348936, 17.086907], [6.80326, 5.358056, 15.120269], [4.124553, -1.159092, 17.09019], [2.904985, 2.304503, 15.145033], [7.608628, 4.15668, 17.09019], [5.218851, 1.368704, 15.145033], [3.828079, 1.207637, 17.127222], [2.565898, 4.741731, 11.12065], [6.097988, 0.266788, 13.09397], [4.857296, 3.827212, 11.128318], [3.44947, 3.620758, 13.086009], [7.152586, 2.915515, 11.12065], [5.740012, 2.710805, 13.086009], [3.277695, -0.143566, 11.12065], [1.86086, -0.348936, 13.073597], [6.80326, 5.358056, 11.140507], [5.387063, 5.152785, 13.09397], [2.923992, 2.298101, 11.128318], [1.511128, 2.094106, 13.09397], [5.214891, 1.388366, 11.128318], [3.806698, 1.182115, 13.086009], [2.458744, 4.774126, 7.129207], [7.304758, 6.686693, 9.098414], [4.837262, 3.800892, 7.082695], [3.445777, 3.639984, 9.068605], [1.05622, 0.851994, 7.129207], [5.758508, 2.704391, 9.068605], [4.538815, 6.167804, 7.129207], [1.86086, -0.348936, 9.097791], [6.80326, 5.358056, 7.123062], [5.401875, 5.128046, 9.098414], [2.956802, 2.293912, 7.082695], [1.525145, 2.119305, 9.098414], [5.202115, 1.418876, 7.082695], [3.791895, 1.169304, 9.068605]]}, "relaxed_by_dft_angstrom": {"symbols": ["Co", "Co", "Co", "Co", "Co", "Co", "Co", "Co", "Co", "Co", "Co", "Co", "Co", "Co", "Co", "Co", "Co", "Co", "Co", "Co", "Co", "P", "Co", "Co", "Co", "Co", "Co", "Co", "Co", "Co", "Co", "Co", "Co", "Co", "Co", "Co", "Co", "Co", "Co", "Co", "Co", "Co", "Co", "Co", "Co", "Co", "Co", "Co", "Co", "Co", "Co", "Co", "Co", "Co", "Co", "Co", "Co", "Co", "Co", "Co", "Co", "Co", "Co", "Co", "Co", "Co", "Co", "Co", "Co", "Co", "Co", "Co", "Co", "Co", "Co", "Co", "Co", "Co", "Co", "Co", "Co", "Co", "Co", "Co"], "cell": [[6.178, 2.140122, 0.0], [1.2356, 6.420366, 0.0], [1.2356, -3.56687, 24.167073]], "positions": [[3.117538, 3.237386, 21.181676], [8.103185, 4.739146, 19.224585], [3.113705, -1.051811, 21.159391], [1.858557, -1.74243, 19.174719], [4.304674, 1.086339, 21.181676], [3.068813, 0.345817, 19.174719], [5.573967, 3.189954, 21.181676], [4.33206, 2.50456, 19.185437], [5.56766, -1.06231, 21.205115], [5.617306, 4.541743, 19.224585], [6.80373, 1.057628, 21.159391], [5.453689, 0.372913, 19.224585], [8.021145, 3.227619, 21.159391], [6.83321, 2.489927, 19.174719], [0.634456, 0.360185, 1.033166], [8.04752, 4.651422, 23.199626], [1.860111, 2.525497, 1.019351], [1.867592, -1.763399, 23.208408], [3.095545, 4.654772, 1.033166], [3.082454, 0.364125, 23.208408], [4.323779, 6.778966, 1.033166], [4.33206, 2.50456, 23.190384], [4.33206, 2.50456, 0.993022], [4.333567, -1.786554, 23.199626], [5.586166, 4.634862, 1.019351], [5.557492, 0.368567, 23.199626], [6.785502, 6.773687, 1.019351], [6.810533, 2.492587, 23.208408], [0.549227, 0.273559, 5.012224], [5.559575, 1.78316, 3.002908], [1.818976, 2.511215, 5.035599], [0.627928, 1.777555, 3.038522], [3.213179, 4.624275, 5.012224], [1.871331, 3.940434, 3.038522], [3.055773, 0.475723, 5.012224], [3.09646, 6.07143, 3.069175], [4.33206, 2.50456, 4.989339], [3.093552, 1.8022, 3.002908], [5.594365, 4.677626, 5.035599], [4.343053, 3.928319, 3.002908], [6.818438, 6.745204, 5.035599], [5.554521, 6.075935, 3.038522], [1.356506, -1.677094, 15.107916], [6.204367, 0.237208, 17.092329], [4.871782, 3.840731, 15.140141], [3.458333, 3.590423, 17.124009], [7.140818, 2.892048, 15.107916], [5.709308, 2.718298, 17.124009], [3.263255, -0.12164, 15.107916], [1.86086, -0.348936, 17.083828], [6.80326, 5.358056, 15.118855], [4.123891, -1.160665, 17.092329], [2.90504, 2.303887, 15.140141], [7.610322, 4.156892, 17.092329], [5.219357, 1.369061, 15.140141], [3.828539, 1.204958, 17.124009], [2.565685, 4.740908, 11.117107], [6.097463, 0.266676, 13.093735], [4.857783, 3.826763, 11.123528], [3.450972, 3.620664, 13.086821], [7.151982, 2.916111, 11.117107], [5.739178, 2.709552, 13.086821], [3.278513, -0.14334, 11.117107], [1.86086, -0.348936, 13.074622], [6.80326, 5.358056, 11.136414], [5.387422, 5.152385, 13.093735], [2.924136, 2.298748, 11.123528], [1.511294, 2.094618, 13.093735], [5.21426, 1.388168, 11.123528], [3.806029, 1.183463, 13.086821], [2.455753, 4.778426, 7.133354], [7.303409, 6.686939, 9.101863], [4.840751, 3.798891, 7.077079], [3.446746, 3.640052, 9.068834], [1.06144, 0.852434, 7.133354], [5.758082, 2.703518, 9.068834], [4.536587, 6.163063, 7.133354], [1.86086, -0.348936, 9.101097], [6.80326, 5.358056, 7.120319], [5.402339, 5.126756, 9.101863], [2.95679, 2.297933, 7.077079], [1.526032, 2.120351, 9.101863], [5.198638, 1.416855, 7.077079], [3.791351, 1.170109, 9.068834]]}}], "run_times": ["r²SCAN lattice constants in the DFT code (2 atoms): 114 s on 16 vCPUs (AMD EPYC).", "r²SCAN equation of state in the DFT code (2 atoms): 35 s on 16 vCPUs (AMD EPYC).", "vibrations with the learned potential PET-OMat (96 atoms): 72 s on 16 vCPUs (AMD EPYC).", "search for sites, and vibrations, with the learned potential PET-OMat, 4 runs (80 to 96 atoms): 114 to 346 s each on 16 vCPUs (AMD EPYC).", "r²SCAN relaxation, 14 runs (80 to 97 atoms): 153 to 3,623 s each on 60 vCPUs (AMD EPYC).", "search for the boundary's structure with the learned potential PET-OMat, 3 runs (80 to 96 atoms): 78 to 117 s each on 16 vCPUs (Intel Xeon).", "r²SCAN relaxation (84 atoms): 2,105 s on 16 vCPUs (Intel Xeon)."]}